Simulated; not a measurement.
{"material": "Co in Mo at 700 K", "family": "solutes at the grain boundaries of liners, plugs and other chip metals", "design": {"metal": "Mo", "solute": "Co", "kelvin": 700}, "subject": "A solute's segregation to high-angle grain boundaries of a metal", "method": "The DFT code: r²SCAN with PAW at 420 eV and Gaussian smearing of 0.2 eV, extrapolated to none, with spin where the host is Co, and a starting spin on solutes that may keep one. One solute lies in a crystal of 96 to 128 atoms, or at one of three high-angle boundaries in a periodic bicrystal of 80 to 112. The learned potential PET-OMat (or PET-MAD, for Ti, and for O and F in Co, Mo and W) picks up to four sites at each, and DFT relaxes them. The boundaries' widths, the harmonic vibrations and the thermal expansion come from such a potential. White and Coghlan's isotherm combines the sites. Each energy is corrected, from DFT's stress, for the strain that the cell would release if the grain could swell or the boundary widen. The boundary's stiffness is the potential's.", "check_against_measurements": {"summary": "No usable free energy of one solute was found measured in any of these metals, so the checks are on others. On fourteen pairs in Cu, Ni, Al, Pt and Nb, the change between two solutes was 0.28 eV off, against 0.46 for predicting no change, and on ten in Fe it was 0.55 against 0.35, mostly since P and S were 1.1 and 0.7 eV too strong, with nearly every large change in the right direction. The measured values were about 0.6 of ours, so the error grows with the strength. Four pairs in hcp metals were checked, which is too few for a verdict. Ca and Y in Mg (−0.37 and −0.25 eV) were near the −0.32 and −0.27 that we derived from single boundaries' profiles (Mouhib 2024, whose own value from the peak is about −0.16, and Robson 2016). Co and Cr in Zr were too strong by 1.2 and 0.5 eV, against tracer diffusion's −0.07 and 0 (Corvalán Moya 2007), and the cause is unchecked. In an as-grown Ru film, which needn't be at equilibrium, one impurity that segregates in our calculation wasn't enriched at the boundaries (Wang and co-workers). Nothing checks the deepest site or the added volume, and the clean boundaries' energies, which the reports print, failed a check against hot metals, by threefold in W and Mo.", "properties": {"free energy of segregation to the boundaries": {"bar": "unchecked", "least_change_taken_as_resolved": "0.7 eV"}}, "failed": {"a clean boundary's energy": "an error in a change of 0.60 in the logarithm, against a bar of 0.30 and 0.50 for predicting no change"}}, "limits": "Three ordered boundaries stand for a polycrystal's. The sites fill independently, so solutes neither attract nor repel one another, beyond their own images 5 to 10 Å away. Whether the solute would dissolve or precipitate isn't tested. A site is set aside if the boundary rebuilds around it and stays so without the solute. In the small cell one grain can slide about 1 Å towards a solute. Such sites are kept, and their number is rough. A solute with no preference comes out near −0.05 eV, since the sites that are counted can make several monolayers. The boundaries in Ti, hcp Co and Au include twins or other boundaries of low energy, since some that are more general rebuild in the potential. r²SCAN in the DFT code gives hcp Co a fault of −75 mJ/m², against a measured 27 (Korner 1983), and magnetises Pd, which is held nonmagnetic here. The causes are unchecked. A solute with spin starts from one state in each cell, and no lower one is sought. In test cells of non-magnetic metals, of which only Cu's had a grain boundary, other starts lowered none by more than 0.13 eV, except Co in Au (0.7 eV). At the twist boundaries of Ti and hcp Co, the k-mesh lacks some of the cell's symmetry along its long axis, which the DFT code may warn of. The effect wasn't measured.", "values": [{"property": "volume that one dissolved atom adds", "value": -3.508, "unit": "Å³"}, {"property": "free energy of segregation to the boundaries", "value": -0.95, "unit": "eV"}, {"property": "segregation energy at the deepest site that was calculated", "value": -1.295, "unit": "eV"}], "free_energy_of_segregation_eV_by_kelvin": {"400": -1.046, "500": -1.013, "600": -0.981, "700": -0.95, "800": -0.921, "900": -0.892}, "report": "Mo is bcc here, with a = 3.151 Å and a bulk modulus of 271 GPa.\nIn the grain, Co (in place of one Mo, 14 neighbours at 2.73–3.11 Å and the next at 4.45, +2.0 µB) changes the volume by -3.51 Å³, or -22% of one Mo atom's. The learned potential PET-OMat relaxed that cell, and r²SCAN relaxed it further.\nThe energy to move one Co from the grain to each site, without vibrations, so that a negative one attracts it. The learned potential PET-OMat picked and first relaxed these sites, and r²SCAN in the DFT code relaxed them further wherever its forces asked for that. A site's number names a place in that clean boundary, and is the same for every solute in this metal. Its count can take in other sites that are nearly alike.\n  Σ3(111) tilt, clean 2.05 J/m² at 0 K:\n    -1.15 eV, counted as 11.6 sites/nm² (in place of one Mo, 0.2 Å from site 1, with like sites only 2.45 Å apart, 11 neighbours at 2.39–3.02 Å and the next at 4.06, +1.2 µB)\n    -1.06 eV, counted as 5.8 sites/nm² (interstitial, 11 neighbours at 2.23–2.90 Å and the next at 3.87)\n  Σ5(310) tilt, clean 1.83 J/m² at 0 K:\n    -0.44 eV, counted as 12.7 sites/nm² (in place of one Mo, 0.2 Å from site 2, with like sites only 2.54 Å apart, 6 neighbours at 2.51–2.66 Å and the next at 2.94, +1.7 µB)\n    -0.37 eV, counted as 6.4 sites/nm² (interstitial, 9 neighbours at 2.28–2.86 Å and the next at 3.75)\n    -0.23 eV, counted as 12.7 sites/nm² (in place of one Mo, 0.1 Å from site 3, 13 neighbours at 2.62–3.14 Å and the next at 4.07, +1.8 µB)\n  Σ5(210) tilt, clean 2.24 J/m² at 0 K:\n    -1.30 eV, counted as 4.5 sites/nm² (in place of one Mo, 0.2 Å from site 1, 12 neighbours at 2.44–3.20 Å and the next at 4.18, +1.2 µB)\n    -1.28 eV, counted as 4.5 sites/nm² (interstitial, 10 neighbours at 2.36–2.93 Å and the next at 3.94)\n    -0.74 eV, counted as 9.0 sites/nm² (in place of one Mo, 0.2 Å from site 4, 12 neighbours at 2.43–3.26 Å and the next at 3.89, +1.4 µB)\nTo the three boundaries together, at 700 K and a quarter of a monolayer, the free energy of segregation is -0.95 eV. It would be -1.14 without the vibrations and thermal expansion, which are the learned potential's, on the structures that it relaxed.\nThe isotherm gives every solute a lone atom's energy, even on neighbouring sites. If only every second one could fill where like sites are marked as close, and no site but those listed, the free energy would be -0.91 eV.", "cells": [{"cell": "clean grain", "k_mesh": [6, 6, 6], "energy_eV": -635852.1504372944, "stress_GPa": [[0.0661, 0.0, -0.0], [0.0, 0.0661, 0.0], [-0.0, 0.0, 0.0661]], "total_site_moment_bohr_magnetons": 0.0, "start_made_by": "the ideal lattice", "start_angstrom": {"symbols": ["Mo", "Mo", "Mo", "Mo", "Mo", "Mo", "Mo", "Mo", "Mo", "Mo", "Mo", "Mo", "Mo", "Mo", "Mo", "Mo", "Mo", "Mo", "Mo", "Mo", "Mo", "Mo", "Mo", "Mo", "Mo", "Mo", "Mo", "Mo", "Mo", "Mo", "Mo", "Mo", "Mo", "Mo", "Mo", "Mo", "Mo", "Mo", "Mo", "Mo", "Mo", "Mo", "Mo", "Mo", "Mo", "Mo", "Mo", "Mo", "Mo", "Mo", "Mo", "Mo", "Mo", "Mo", "Mo", "Mo", "Mo", "Mo", "Mo", "Mo", "Mo", "Mo", "Mo", "Mo", "Mo", "Mo", "Mo", "Mo", "Mo", "Mo", "Mo", "Mo", "Mo", "Mo", "Mo", "Mo", "Mo", "Mo", "Mo", "Mo", "Mo", "Mo", "Mo", "Mo", "Mo", "Mo", "Mo", "Mo", "Mo", "Mo", "Mo", "Mo", "Mo", "Mo", "Mo", "Mo", "Mo", "Mo", "Mo", "Mo", "Mo", "Mo", "Mo", "Mo", "Mo", "Mo", "Mo", "Mo", "Mo", "Mo", "Mo", "Mo", "Mo", "Mo", "Mo", "Mo", "Mo", "Mo", "Mo", "Mo", "Mo", "Mo", "Mo", "Mo", "Mo", "Mo", "Mo", "Mo"], "cell": [[12.6044, 0.0, 0.0], [0.0, 12.6044, 0.0], [0.0, 0.0, 12.6044]], "positions": [[0.0, 0.0, 0.0], [1.57555, 1.57555, 1.57555], [0.0, 0.0, 3.1511], [1.57555, 1.57555, 4.72665], [0.0, 0.0, 6.3022], [1.57555, 1.57555, 7.87775], [0.0, 0.0, 9.4533], [1.57555, 1.57555, 11.02885], [0.0, 3.1511, 0.0], [1.57555, 4.72665, 1.57555], [0.0, 3.1511, 3.1511], [1.57555, 4.72665, 4.72665], [0.0, 3.1511, 6.3022], [1.57555, 4.72665, 7.87775], [0.0, 3.1511, 9.4533], [1.57555, 4.72665, 11.02885], [0.0, 6.3022, 0.0], [1.57555, 7.87775, 1.57555], [0.0, 6.3022, 3.1511], [1.57555, 7.87775, 4.72665], [0.0, 6.3022, 6.3022], [1.57555, 7.87775, 7.87775], [0.0, 6.3022, 9.4533], [1.57555, 7.87775, 11.02885], [0.0, 9.4533, 0.0], [1.57555, 11.02885, 1.57555], [0.0, 9.4533, 3.1511], [1.57555, 11.02885, 4.72665], [0.0, 9.4533, 6.3022], [1.57555, 11.02885, 7.87775], [0.0, 9.4533, 9.4533], [1.57555, 11.02885, 11.02885], [3.1511, 0.0, 0.0], [4.72665, 1.57555, 1.57555], [3.1511, 0.0, 3.1511], [4.72665, 1.57555, 4.72665], [3.1511, 0.0, 6.3022], [4.72665, 1.57555, 7.87775], [3.1511, 0.0, 9.4533], [4.72665, 1.57555, 11.02885], [3.1511, 3.1511, 0.0], [4.72665, 4.72665, 1.57555], [3.1511, 3.1511, 3.1511], [4.72665, 4.72665, 4.72665], [3.1511, 3.1511, 6.3022], [4.72665, 4.72665, 7.87775], [3.1511, 3.1511, 9.4533], [4.72665, 4.72665, 11.02885], [3.1511, 6.3022, 0.0], [4.72665, 7.87775, 1.57555], [3.1511, 6.3022, 3.1511], [4.72665, 7.87775, 4.72665], [3.1511, 6.3022, 6.3022], [4.72665, 7.87775, 7.87775], [3.1511, 6.3022, 9.4533], [4.72665, 7.87775, 11.02885], [3.1511, 9.4533, 0.0], [4.72665, 11.02885, 1.57555], [3.1511, 9.4533, 3.1511], [4.72665, 11.02885, 4.72665], [3.1511, 9.4533, 6.3022], [4.72665, 11.02885, 7.87775], [3.1511, 9.4533, 9.4533], [4.72665, 11.02885, 11.02885], [6.3022, 0.0, 0.0], [7.87775, 1.57555, 1.57555], [6.3022, 0.0, 3.1511], [7.87775, 1.57555, 4.72665], [6.3022, 0.0, 6.3022], [7.87775, 1.57555, 7.87775], [6.3022, 0.0, 9.4533], [7.87775, 1.57555, 11.02885], [6.3022, 3.1511, 0.0], [7.87775, 4.72665, 1.57555], [6.3022, 3.1511, 3.1511], [7.87775, 4.72665, 4.72665], [6.3022, 3.1511, 6.3022], [7.87775, 4.72665, 7.87775], [6.3022, 3.1511, 9.4533], [7.87775, 4.72665, 11.02885], [6.3022, 6.3022, 0.0], [7.87775, 7.87775, 1.57555], [6.3022, 6.3022, 3.1511], [7.87775, 7.87775, 4.72665], [6.3022, 6.3022, 6.3022], [7.87775, 7.87775, 7.87775], [6.3022, 6.3022, 9.4533], [7.87775, 7.87775, 11.02885], [6.3022, 9.4533, 0.0], [7.87775, 11.02885, 1.57555], [6.3022, 9.4533, 3.1511], [7.87775, 11.02885, 4.72665], [6.3022, 9.4533, 6.3022], [7.87775, 11.02885, 7.87775], [6.3022, 9.4533, 9.4533], [7.87775, 11.02885, 11.02885], [9.4533, 0.0, 0.0], [11.02885, 1.57555, 1.57555], [9.4533, 0.0, 3.1511], [11.02885, 1.57555, 4.72665], [9.4533, 0.0, 6.3022], [11.02885, 1.57555, 7.87775], [9.4533, 0.0, 9.4533], [11.02885, 1.57555, 11.02885], [9.4533, 3.1511, 0.0], [11.02885, 4.72665, 1.57555], [9.4533, 3.1511, 3.1511], [11.02885, 4.72665, 4.72665], [9.4533, 3.1511, 6.3022], [11.02885, 4.72665, 7.87775], [9.4533, 3.1511, 9.4533], [11.02885, 4.72665, 11.02885], [9.4533, 6.3022, 0.0], [11.02885, 7.87775, 1.57555], [9.4533, 6.3022, 3.1511], [11.02885, 7.87775, 4.72665], [9.4533, 6.3022, 6.3022], [11.02885, 7.87775, 7.87775], [9.4533, 6.3022, 9.4533], [11.02885, 7.87775, 11.02885], [9.4533, 9.4533, 0.0], [11.02885, 11.02885, 1.57555], [9.4533, 9.4533, 3.1511], [11.02885, 11.02885, 4.72665], [9.4533, 9.4533, 6.3022], [11.02885, 11.02885, 7.87775], [9.4533, 9.4533, 9.4533], [11.02885, 11.02885, 11.02885]]}, "relaxed_by_dft_angstrom": {"symbols": ["Mo", "Mo", "Mo", "Mo", "Mo", "Mo", "Mo", "Mo", "Mo", "Mo", "Mo", "Mo", "Mo", "Mo", "Mo", "Mo", "Mo", "Mo", "Mo", "Mo", "Mo", "Mo", "Mo", "Mo", "Mo", "Mo", "Mo", "Mo", "Mo", "Mo", "Mo", "Mo", "Mo", "Mo", "Mo", "Mo", "Mo", "Mo", "Mo", "Mo", "Mo", "Mo", "Mo", "Mo", "Mo", "Mo", "Mo", "Mo", "Mo", "Mo", "Mo", "Mo", "Mo", "Mo", "Mo", "Mo", "Mo", "Mo", "Mo", "Mo", "Mo", "Mo", "Mo", "Mo", "Mo", "Mo", "Mo", "Mo", "Mo", "Mo", "Mo", "Mo", "Mo", "Mo", "Mo", "Mo", "Mo", "Mo", "Mo", "Mo", "Mo", "Mo", "Mo", "Mo", "Mo", "Mo", "Mo", "Mo", "Mo", "Mo", "Mo", "Mo", "Mo", "Mo", "Mo", "Mo", "Mo", "Mo", "Mo", "Mo", "Mo", "Mo", "Mo", "Mo", "Mo", "Mo", "Mo", "Mo", "Mo", "Mo", "Mo", "Mo", "Mo", "Mo", "Mo", "Mo", "Mo", "Mo", "Mo", "Mo", "Mo", "Mo", "Mo", "Mo", "Mo", "Mo", "Mo", "Mo"], "cell": [[12.6044, 0.0, 0.0], [0.0, 12.6044, 0.0], [0.0, 0.0, 12.6044]], "positions": [[0.0, 0.0, 0.0], [1.57555, 1.57555, 1.57555], [0.0, 0.0, 3.1511], [1.57555, 1.57555, 4.72665], [0.0, 0.0, 6.3022], [1.57555, 1.57555, 7.87775], [0.0, 0.0, 9.4533], [1.57555, 1.57555, 11.02885], [0.0, 3.1511, 0.0], [1.57555, 4.72665, 1.57555], [0.0, 3.1511, 3.1511], [1.57555, 4.72665, 4.72665], [0.0, 3.1511, 6.3022], [1.57555, 4.72665, 7.87775], [0.0, 3.1511, 9.4533], [1.57555, 4.72665, 11.02885], [0.0, 6.3022, 0.0], [1.57555, 7.87775, 1.57555], [0.0, 6.3022, 3.1511], [1.57555, 7.87775, 4.72665], [0.0, 6.3022, 6.3022], [1.57555, 7.87775, 7.87775], [0.0, 6.3022, 9.4533], [1.57555, 7.87775, 11.02885], [0.0, 9.4533, 0.0], [1.57555, 11.02885, 1.57555], [0.0, 9.4533, 3.1511], [1.57555, 11.02885, 4.72665], [0.0, 9.4533, 6.3022], [1.57555, 11.02885, 7.87775], [0.0, 9.4533, 9.4533], [1.57555, 11.02885, 11.02885], [3.1511, 0.0, 0.0], [4.72665, 1.57555, 1.57555], [3.1511, 0.0, 3.1511], [4.72665, 1.57555, 4.72665], [3.1511, 0.0, 6.3022], [4.72665, 1.57555, 7.87775], [3.1511, 0.0, 9.4533], [4.72665, 1.57555, 11.02885], [3.1511, 3.1511, 0.0], [4.72665, 4.72665, 1.57555], [3.1511, 3.1511, 3.1511], [4.72665, 4.72665, 4.72665], [3.1511, 3.1511, 6.3022], [4.72665, 4.72665, 7.87775], [3.1511, 3.1511, 9.4533], [4.72665, 4.72665, 11.02885], [3.1511, 6.3022, 0.0], [4.72665, 7.87775, 1.57555], [3.1511, 6.3022, 3.1511], [4.72665, 7.87775, 4.72665], [3.1511, 6.3022, 6.3022], [4.72665, 7.87775, 7.87775], [3.1511, 6.3022, 9.4533], [4.72665, 7.87775, 11.02885], [3.1511, 9.4533, 0.0], [4.72665, 11.02885, 1.57555], [3.1511, 9.4533, 3.1511], [4.72665, 11.02885, 4.72665], [3.1511, 9.4533, 6.3022], [4.72665, 11.02885, 7.87775], [3.1511, 9.4533, 9.4533], [4.72665, 11.02885, 11.02885], [6.3022, 0.0, 0.0], [7.87775, 1.57555, 1.57555], [6.3022, 0.0, 3.1511], [7.87775, 1.57555, 4.72665], [6.3022, 0.0, 6.3022], [7.87775, 1.57555, 7.87775], [6.3022, 0.0, 9.4533], [7.87775, 1.57555, 11.02885], [6.3022, 3.1511, 0.0], [7.87775, 4.72665, 1.57555], [6.3022, 3.1511, 3.1511], [7.87775, 4.72665, 4.72665], [6.3022, 3.1511, 6.3022], [7.87775, 4.72665, 7.87775], [6.3022, 3.1511, 9.4533], [7.87775, 4.72665, 11.02885], [6.3022, 6.3022, 0.0], [7.87775, 7.87775, 1.57555], [6.3022, 6.3022, 3.1511], [7.87775, 7.87775, 4.72665], [6.3022, 6.3022, 6.3022], [7.87775, 7.87775, 7.87775], [6.3022, 6.3022, 9.4533], [7.87775, 7.87775, 11.02885], [6.3022, 9.4533, 0.0], [7.87775, 11.02885, 1.57555], [6.3022, 9.4533, 3.1511], [7.87775, 11.02885, 4.72665], [6.3022, 9.4533, 6.3022], [7.87775, 11.02885, 7.87775], [6.3022, 9.4533, 9.4533], [7.87775, 11.02885, 11.02885], [9.4533, 0.0, 0.0], [11.02885, 1.57555, 1.57555], [9.4533, 0.0, 3.1511], [11.02885, 1.57555, 4.72665], [9.4533, 0.0, 6.3022], [11.02885, 1.57555, 7.87775], [9.4533, 0.0, 9.4533], [11.02885, 1.57555, 11.02885], [9.4533, 3.1511, 0.0], [11.02885, 4.72665, 1.57555], [9.4533, 3.1511, 3.1511], [11.02885, 4.72665, 4.72665], [9.4533, 3.1511, 6.3022], [11.02885, 4.72665, 7.87775], [9.4533, 3.1511, 9.4533], [11.02885, 4.72665, 11.02885], [9.4533, 6.3022, 0.0], [11.02885, 7.87775, 1.57555], [9.4533, 6.3022, 3.1511], [11.02885, 7.87775, 4.72665], [9.4533, 6.3022, 6.3022], [11.02885, 7.87775, 7.87775], [9.4533, 6.3022, 9.4533], [11.02885, 7.87775, 11.02885], [9.4533, 9.4533, 0.0], [11.02885, 11.02885, 1.57555], [9.4533, 9.4533, 3.1511], [11.02885, 11.02885, 4.72665], [9.4533, 9.4533, 6.3022], [11.02885, 11.02885, 7.87775], [9.4533, 9.4533, 9.4533], [11.02885, 11.02885, 11.02885]]}}, {"cell": "grain with one Co", "site": "in place of one Mo, 14 neighbours at 2.73–3.11 Å and the next at 4.45, +2.0 µB", "energy_from_the_grain_eV": 0.0, "dft_version": "0.2.0", "k_mesh": [6, 6, 6], "energy_eV": -636015.320274467, "stress_GPa": [[0.5405, -0.0, -0.0], [-0.0, 0.5405, -0.0], [-0.0, -0.0, 0.5405]], "total_site_moment_bohr_magnetons": 2.53, "start_made_by": "relaxation in the learned potential PET-OMat", "start_angstrom": {"symbols": ["Co", "Mo", "Mo", "Mo", "Mo", "Mo", "Mo", "Mo", "Mo", "Mo", "Mo", "Mo", "Mo", "Mo", "Mo", "Mo", "Mo", "Mo", "Mo", "Mo", "Mo", "Mo", "Mo", "Mo", "Mo", "Mo", "Mo", "Mo", "Mo", "Mo", "Mo", "Mo", "Mo", "Mo", "Mo", "Mo", "Mo", "Mo", "Mo", "Mo", "Mo", "Mo", "Mo", "Mo", "Mo", "Mo", "Mo", "Mo", "Mo", "Mo", "Mo", "Mo", "Mo", "Mo", "Mo", "Mo", "Mo", "Mo", "Mo", "Mo", "Mo", "Mo", "Mo", "Mo", "Mo", "Mo", "Mo", "Mo", "Mo", "Mo", "Mo", "Mo", "Mo", "Mo", "Mo", "Mo", "Mo", "Mo", "Mo", "Mo", "Mo", "Mo", "Mo", "Mo", "Mo", "Mo", "Mo", "Mo", "Mo", "Mo", "Mo", "Mo", "Mo", "Mo", "Mo", "Mo", "Mo", "Mo", "Mo", "Mo", "Mo", "Mo", "Mo", "Mo", "Mo", "Mo", "Mo", "Mo", "Mo", "Mo", "Mo", "Mo", "Mo", "Mo", "Mo", "Mo", "Mo", "Mo", "Mo", "Mo", "Mo", "Mo", "Mo", "Mo", "Mo", "Mo", "Mo", "Mo"], "cell": [[12.6044, 0.0, 0.0], [0.0, 12.6044, 0.0], [0.0, 0.0, 12.6044]], "positions": [[0.000457, 0.001355, 0.004553], [1.57657, 1.577468, 1.580665], [0.000457, 0.001355, 3.111021], [1.57382, 1.574718, 4.728023], [0.000457, 0.001355, 6.306753], [1.57382, 1.574718, 7.885482], [0.000457, 0.001355, 9.502485], [1.57657, 1.577468, 11.03284], [0.000457, 3.107823, 0.004553], [1.57382, 4.724826, 1.577915], [0.000457, 3.148563, 3.15176], [1.574662, 4.726418, 4.729615], [0.000457, 3.149436, 6.306753], [1.574662, 4.726418, 7.88389], [0.000457, 3.148563, 9.461745], [1.57382, 4.724826, 11.03559], [0.000457, 6.303555, 0.004553], [1.57382, 7.882285, 1.577915], [0.000457, 6.303555, 3.152634], [1.574662, 7.880693, 4.729615], [0.000457, 6.303555, 6.306753], [1.574662, 7.880693, 7.88389], [0.000457, 6.303555, 9.460872], [1.57382, 7.882285, 11.03559], [0.000457, 9.499287, 0.004553], [1.57657, 11.029643, 1.580665], [0.000457, 9.458548, 3.15176], [1.57382, 11.032393, 4.728023], [0.000457, 9.457675, 6.306753], [1.57382, 11.032393, 7.885482], [0.000457, 9.458548, 9.461745], [1.57657, 11.029643, 11.03284], [3.106925, 0.001355, 0.004553], [4.723928, 1.574718, 1.577915], [3.147665, 0.001355, 3.15176], [4.72552, 1.57556, 4.729615], [3.148538, 0.001355, 6.306753], [4.72552, 1.57556, 7.88389], [3.147665, 0.001355, 9.461745], [4.723928, 1.574718, 11.03559], [3.147665, 3.148563, 0.004553], [4.72552, 4.726418, 1.578757], [3.152781, 3.153679, 3.156876], [4.726348, 4.727246, 4.730443], [3.149985, 3.150884, 6.306753], [4.726348, 4.727246, 7.883062], [3.152781, 3.153679, 9.456629], [4.72552, 4.726418, 11.034748], [3.148538, 6.303555, 0.004553], [4.72552, 7.880693, 1.578757], [3.149985, 6.303555, 3.154081], [4.726348, 7.879865, 4.730443], [3.152579, 6.303555, 6.306753], [4.726348, 7.879865, 7.883062], [3.149985, 6.303555, 9.459425], [4.72552, 7.880693, 11.034748], [3.147665, 9.458548, 0.004553], [4.723928, 11.032393, 1.577915], [3.152781, 9.453432, 3.156876], [4.72552, 11.031551, 4.729615], [3.149985, 9.456227, 6.306753], [4.72552, 11.031551, 7.88389], [3.152781, 9.453432, 9.456629], [4.723928, 11.032393, 11.03559], [6.302657, 0.001355, 0.004553], [7.881387, 1.574718, 1.577915], [6.302657, 0.001355, 3.152634], [7.879795, 1.57556, 4.729615], [6.302657, 0.001355, 6.306753], [7.879795, 1.57556, 7.88389], [6.302657, 0.001355, 9.460872], [7.881387, 1.574718, 11.03559], [6.302657, 3.149436, 0.004553], [7.879795, 4.726418, 1.578757], [6.302657, 3.150884, 3.154081], [7.878967, 4.727246, 4.730443], [6.302657, 3.153478, 6.306753], [7.878967, 4.727246, 7.883062], [6.302657, 3.150884, 9.459425], [7.879795, 4.726418, 11.034748], [6.302657, 6.303555, 0.004553], [7.879795, 7.880693, 1.578757], [6.302657, 6.303555, 3.156675], [7.878967, 7.879865, 4.730443], [6.302657, 6.303555, 6.306753], [7.878967, 7.879865, 7.883062], [6.302657, 6.303555, 9.456831], [7.879795, 7.880693, 11.034748], [6.302657, 9.457675, 0.004553], [7.881387, 11.032393, 1.577915], [6.302657, 9.456227, 3.154081], [7.879795, 11.031551, 4.729615], [6.302657, 9.453633, 6.306753], [7.879795, 11.031551, 7.88389], [6.302657, 9.456227, 9.459425], [7.881387, 11.032393, 11.03559], [9.498389, 0.001355, 0.004553], [11.028745, 1.577468, 1.580665], [9.45765, 0.001355, 3.15176], [11.031495, 1.574718, 4.728023], [9.456776, 0.001355, 6.306753], [11.031495, 1.574718, 7.885482], [9.45765, 0.001355, 9.461745], [11.028745, 1.577468, 11.03284], [9.45765, 3.148563, 0.004553], [11.031495, 4.724826, 1.577915], [9.452534, 3.153679, 3.156876], [11.030653, 4.726418, 4.729615], [9.455329, 3.150884, 6.306753], [11.030653, 4.726418, 7.88389], [9.452534, 3.153679, 9.456629], [11.031495, 4.724826, 11.03559], [9.456776, 6.303555, 0.004553], [11.031495, 7.882285, 1.577915], [9.455329, 6.303555, 3.154081], [11.030653, 7.880693, 4.729615], [9.452735, 6.303555, 6.306753], [11.030653, 7.880693, 7.88389], [9.455329, 6.303555, 9.459425], [11.031495, 7.882285, 11.03559], [9.45765, 9.458548, 0.004553], [11.028745, 11.029643, 1.580665], [9.452534, 9.453432, 3.156876], [11.031495, 11.032393, 4.728023], [9.455329, 9.456227, 6.306753], [11.031495, 11.032393, 7.885482], [9.452534, 9.453432, 9.456629], [11.028745, 11.029643, 11.03284]]}, "relaxed_by_dft_angstrom": {"symbols": ["Co", "Mo", "Mo", "Mo", "Mo", "Mo", "Mo", "Mo", "Mo", "Mo", "Mo", "Mo", "Mo", "Mo", "Mo", "Mo", "Mo", "Mo", "Mo", "Mo", "Mo", "Mo", "Mo", "Mo", "Mo", "Mo", "Mo", "Mo", "Mo", "Mo", "Mo", "Mo", "Mo", "Mo", "Mo", "Mo", "Mo", "Mo", "Mo", "Mo", "Mo", "Mo", "Mo", "Mo", "Mo", "Mo", "Mo", "Mo", "Mo", "Mo", "Mo", "Mo", "Mo", "Mo", "Mo", "Mo", "Mo", "Mo", "Mo", "Mo", "Mo", "Mo", "Mo", "Mo", "Mo", "Mo", "Mo", "Mo", "Mo", "Mo", "Mo", "Mo", "Mo", "Mo", "Mo", "Mo", "Mo", "Mo", "Mo", "Mo", "Mo", "Mo", "Mo", "Mo", "Mo", "Mo", "Mo", "Mo", "Mo", "Mo", "Mo", "Mo", "Mo", "Mo", "Mo", "Mo", "Mo", "Mo", "Mo", "Mo", "Mo", "Mo", "Mo", "Mo", "Mo", "Mo", "Mo", "Mo", "Mo", "Mo", "Mo", "Mo", "Mo", "Mo", "Mo", "Mo", "Mo", "Mo", "Mo", "Mo", "Mo", "Mo", "Mo", "Mo", "Mo", "Mo", "Mo", "Mo"], "cell": [[12.6044, 0.0, 0.0], [0.0, 12.6044, 0.0], [0.0, 0.0, 12.6044]], "positions": [[0.000457, 0.001355, 0.004553], [1.575287, 1.576185, 1.579383], [0.000457, 0.001355, 3.119012], [1.574897, 1.575795, 4.730651], [0.000457, 0.001355, 6.306753], [1.574897, 1.575795, 7.882855], [0.000457, 0.001355, 9.494494], [1.575287, 1.576185, 11.034123], [0.000457, 3.115814, 0.004553], [1.574897, 4.727453, 1.578992], [0.000457, 3.150819, 3.154016], [1.575083, 4.726357, 4.729555], [0.000457, 3.150931, 6.306753], [1.575083, 4.726357, 7.883951], [0.000457, 3.150819, 9.459489], [1.574897, 4.727453, 11.034513], [0.000457, 6.303555, 0.004553], [1.574897, 7.879657, 1.578992], [0.000457, 6.303555, 3.154128], [1.575083, 7.880753, 4.729555], [0.000457, 6.303555, 6.306753], [1.575083, 7.880753, 7.883951], [0.000457, 6.303555, 9.459377], [1.574897, 7.879657, 11.034513], [0.000457, 9.491296, 0.004553], [1.575287, 11.030925, 1.579383], [0.000457, 9.456292, 3.154016], [1.574897, 11.031316, 4.730651], [0.000457, 9.45618, 6.306753], [1.574897, 11.031316, 7.882855], [0.000457, 9.456292, 9.459489], [1.575287, 11.030925, 11.034123], [3.114916, 0.001355, 0.004553], [4.726555, 1.575795, 1.578992], [3.149921, 0.001355, 3.154016], [4.725459, 1.575981, 4.729555], [3.150033, 0.001355, 6.306753], [4.725459, 1.575981, 7.883951], [3.149921, 0.001355, 9.459489], [4.726555, 1.575795, 11.034513], [3.149921, 3.150819, 0.004553], [4.725459, 4.726357, 1.579178], [3.151182, 3.15208, 3.155278], [4.726524, 4.727422, 4.730619], [3.150878, 3.151776, 6.306753], [4.726524, 4.727422, 7.882886], [3.151182, 3.15208, 9.458228], [4.725459, 4.726357, 11.034327], [3.150033, 6.303555, 0.004553], [4.725459, 7.880753, 1.579178], [3.150878, 6.303555, 3.154973], [4.726524, 7.879689, 4.730619], [3.154423, 6.303555, 6.306753], [4.726524, 7.879689, 7.882886], [3.150878, 6.303555, 9.458532], [4.725459, 7.880753, 11.034327], [3.149921, 9.456292, 0.004553], [4.726555, 11.031316, 1.578992], [3.151182, 9.45503, 3.155278], [4.725459, 11.03113, 4.729555], [3.150878, 9.455335, 6.306753], [4.725459, 11.03113, 7.883951], [3.151182, 9.45503, 9.458228], [4.726555, 11.031316, 11.034513], [6.302657, 0.001355, 0.004553], [7.878759, 1.575795, 1.578992], [6.302657, 0.001355, 3.154128], [7.879855, 1.575981, 4.729555], [6.302657, 0.001355, 6.306753], [7.879855, 1.575981, 7.883951], [6.302657, 0.001355, 9.459377], [7.878759, 1.575795, 11.034513], [6.302657, 3.150931, 0.004553], [7.879855, 4.726357, 1.579178], [6.302657, 3.151776, 3.154973], [7.878791, 4.727422, 4.730619], [6.302657, 3.155321, 6.306753], [7.878791, 4.727422, 7.882886], [6.302657, 3.151776, 9.458532], [7.879855, 4.726357, 11.034327], [6.302657, 6.303555, 0.004553], [7.879855, 7.880753, 1.579178], [6.302657, 6.303555, 3.158518], [7.878791, 7.879689, 4.730619], [6.302657, 6.303555, 6.306753], [7.878791, 7.879689, 7.882886], [6.302657, 6.303555, 9.454987], [7.879855, 7.880753, 11.034327], [6.302657, 9.45618, 0.004553], [7.878759, 11.031316, 1.578992], [6.302657, 9.455335, 3.154973], [7.879855, 11.03113, 4.729555], [6.302657, 9.45179, 6.306753], [7.879855, 11.03113, 7.883951], [6.302657, 9.455335, 9.458532], [7.878759, 11.031316, 11.034513], [9.490398, 0.001355, 0.004553], [11.030027, 1.576185, 1.579383], [9.455394, 0.001355, 3.154016], [11.030418, 1.575795, 4.730651], [9.455282, 0.001355, 6.306753], [11.030418, 1.575795, 7.882855], [9.455394, 0.001355, 9.459489], [11.030027, 1.576185, 11.034123], [9.455394, 3.150819, 0.004553], [11.030418, 4.727453, 1.578992], [9.454132, 3.15208, 3.155278], [11.030232, 4.726357, 4.729555], [9.454437, 3.151776, 6.306753], [11.030232, 4.726357, 7.883951], [9.454132, 3.15208, 9.458228], [11.030418, 4.727453, 11.034513], [9.455282, 6.303555, 0.004553], [11.030418, 7.879657, 1.578992], [9.454437, 6.303555, 3.154973], [11.030232, 7.880753, 4.729555], [9.450892, 6.303555, 6.306753], [11.030232, 7.880753, 7.883951], [9.454437, 6.303555, 9.458532], [11.030418, 7.879657, 11.034513], [9.455394, 9.456292, 0.004553], [11.030027, 11.030925, 1.579383], [9.454132, 9.45503, 3.155278], [11.030418, 11.031316, 4.730651], [9.454437, 9.455335, 6.306753], [11.030418, 11.031316, 7.882855], [9.454132, 9.45503, 9.458228], [11.030027, 11.030925, 11.034123]]}}, {"cell": "clean Σ3(111) tilt boundary", "k_mesh": [5, 5, 2], "energy_eV": -476871.49597638065, "stress_GPa": [[2.1327, -0.0106, -0.0031], [-0.0106, 2.119, -0.0477], [-0.0031, -0.0477, 0.9486]], "total_site_moment_bohr_magnetons": 0.0, "start_made_by": "relaxation in the learned potential PET-OMat", "start_angstrom": {"symbols": ["Mo", "Mo", "Mo", "Mo", "Mo", "Mo", "Mo", "Mo", "Mo", "Mo", "Mo", "Mo", "Mo", "Mo", "Mo", "Mo", "Mo", "Mo", "Mo", "Mo", "Mo", "Mo", "Mo", "Mo", "Mo", "Mo", "Mo", "Mo", "Mo", "Mo", "Mo", "Mo", "Mo", "Mo", "Mo", "Mo", "Mo", "Mo", "Mo", "Mo", "Mo", "Mo", "Mo", "Mo", "Mo", "Mo", "Mo", "Mo", "Mo", "Mo", "Mo", "Mo", "Mo", "Mo", "Mo", "Mo", "Mo", "Mo", "Mo", "Mo", "Mo", "Mo", "Mo", "Mo", "Mo", "Mo", "Mo", "Mo", "Mo", "Mo", "Mo", "Mo", "Mo", "Mo", "Mo", "Mo", "Mo", "Mo", "Mo", "Mo", "Mo", "Mo", "Mo", "Mo", "Mo", "Mo", "Mo", "Mo", "Mo", "Mo", "Mo", "Mo", "Mo", "Mo", "Mo", "Mo"], "cell": [[8.912657, 0.0, 0.0], [4.456328, 7.718587, 0.0], [-1.931076, 0.771859, 22.430559]], "positions": [[-0.902626, 1.562331, 17.290466], [1.399694, 2.72393, 18.512611], [3.628939, 4.012371, 19.229863], [-0.82497, 1.433999, 20.139424], [1.400977, 2.724007, 21.103054], [3.631038, 4.007791, 21.969558], [1.105023, 0.664023, 0.485486], [3.335085, 1.947806, 1.35199], [5.561031, 3.237814, 2.315621], [1.107122, 0.659443, 3.225182], [3.336367, 1.947883, 3.942433], [5.638687, 3.109482, 5.164578], [1.254547, 2.976905, 16.066221], [5.712955, 8.122096, 15.34456], [3.481143, 1.694458, 14.435229], [1.254851, 2.977047, 13.47698], [5.709964, 8.125701, 12.613772], [3.482292, 1.692371, 11.679407], [1.25377, 2.979443, 10.775637], [1.254262, 0.405406, 9.841272], [3.48121, 1.694767, 8.978065], [1.254918, 2.977355, 8.019815], [1.25127, 0.409011, 7.110484], [3.481514, 1.694908, 6.388823], [1.325538, 5.421625, 17.290466], [3.627858, 6.583223, 18.512611], [5.857103, 7.871664, 19.229863], [1.403195, 5.293293, 20.139424], [3.629141, 6.5833, 21.103054], [5.859202, 7.867084, 21.969558], [3.333187, 4.523316, 0.485486], [5.563249, 5.8071, 1.35199], [7.789195, 7.097108, 2.315621], [3.335286, 4.518736, 3.225182], [5.564531, 5.807177, 3.942433], [7.866851, 6.968776, 5.164578], [3.482712, 6.836199, 16.066221], [3.484791, 4.262803, 15.34456], [5.709307, 5.553752, 14.435229], [3.483015, 6.83634, 13.47698], [3.4818, 4.266408, 12.613772], [5.710456, 5.551664, 11.679407], [3.481934, 6.838736, 10.775637], [3.482426, 4.264699, 9.841272], [5.709375, 5.55406, 8.978065], [3.483082, 6.836649, 8.019815], [3.479435, 4.268304, 7.110484], [5.709678, 5.554202, 6.388823], [3.553702, 1.562331, 17.290466], [5.856023, 2.72393, 18.512611], [8.085267, 4.012371, 19.229863], [3.631359, 1.433999, 20.139424], [5.857305, 2.724007, 21.103054], [8.087367, 4.007791, 21.969558], [5.561351, 0.664023, 0.485486], [7.791413, 1.947806, 1.35199], [10.017359, 3.237814, 2.315621], [5.56345, 0.659443, 3.225182], [7.792695, 1.947883, 3.942433], [10.095016, 3.109482, 5.164578], [5.710876, 2.976905, 16.066221], [10.169283, 8.122096, 15.34456], [7.937472, 1.694458, 14.435229], [5.711179, 2.977047, 13.47698], [10.166292, 8.125701, 12.613772], [7.93862, 1.692371, 11.679407], [5.710098, 2.979443, 10.775637], [5.71059, 0.405406, 9.841272], [7.937539, 1.694767, 8.978065], [5.711246, 2.977355, 8.019815], [5.707599, 0.409011, 7.110484], [7.937842, 1.694908, 6.388823], [5.781867, 5.421625, 17.290466], [8.084187, 6.583223, 18.512611], [10.313432, 7.871664, 19.229863], [5.859523, 5.293293, 20.139424], [8.085469, 6.5833, 21.103054], [10.315531, 7.867084, 21.969558], [7.789516, 4.523316, 0.485486], [10.019577, 5.8071, 1.35199], [12.245523, 7.097108, 2.315621], [7.791615, 4.518736, 3.225182], [10.020859, 5.807177, 3.942433], [12.32318, 6.968776, 5.164578], [7.93904, 6.836199, 16.066221], [7.941119, 4.262803, 15.34456], [10.165636, 5.553752, 14.435229], [7.939343, 6.83634, 13.47698], [7.938128, 4.266408, 12.613772], [10.166784, 5.551664, 11.679407], [7.938262, 6.838736, 10.775637], [7.938754, 4.264699, 9.841272], [10.165703, 5.55406, 8.978065], [7.93941, 6.836649, 8.019815], [7.935763, 4.268304, 7.110484], [10.166006, 5.554202, 6.388823]]}, "relaxed_by_dft_angstrom": {"symbols": ["Mo", "Mo", "Mo", "Mo", "Mo", "Mo", "Mo", "Mo", "Mo", "Mo", "Mo", "Mo", "Mo", "Mo", "Mo", "Mo", "Mo", "Mo", "Mo", "Mo", "Mo", "Mo", "Mo", "Mo", "Mo", "Mo", "Mo", "Mo", "Mo", "Mo", "Mo", "Mo", "Mo", "Mo", "Mo", "Mo", "Mo", "Mo", "Mo", "Mo", "Mo", "Mo", "Mo", "Mo", "Mo", "Mo", "Mo", "Mo", "Mo", "Mo", "Mo", "Mo", "Mo", "Mo", "Mo", "Mo", "Mo", "Mo", "Mo", "Mo", "Mo", "Mo", "Mo", "Mo", "Mo", "Mo", "Mo", "Mo", "Mo", "Mo", "Mo", "Mo", "Mo", "Mo", "Mo", "Mo", "Mo", "Mo", "Mo", "Mo", "Mo", "Mo", "Mo", "Mo", "Mo", "Mo", "Mo", "Mo", "Mo", "Mo", "Mo", "Mo", "Mo", "Mo", "Mo", "Mo"], "cell": [[8.912657, 0.0, 0.0], [4.456328, 7.718587, 0.0], [-1.931076, 0.771859, 22.430559]], "positions": [[-0.900266, 1.562659, 17.299248], [1.403379, 2.722577, 18.505559], [3.626514, 4.017454, 19.21225], [-0.82319, 1.432791, 20.157596], [1.39836, 2.728034, 21.085466], [3.630454, 4.008203, 21.99138], [1.105607, 0.66361, 0.463664], [3.337702, 1.943779, 1.369579], [5.559251, 3.239023, 2.297448], [1.109548, 0.654359, 3.242795], [3.332682, 1.949237, 3.949485], [5.636327, 3.109155, 5.155797], [1.253321, 2.978602, 16.075356], [5.714002, 8.118224, 15.353528], [3.479322, 1.69687, 14.428457], [1.25583, 2.973703, 13.498294], [5.709014, 8.126909, 12.601157], [3.481327, 1.693572, 11.690782], [1.254734, 2.978241, 10.764262], [1.255211, 0.404198, 9.853887], [3.480231, 1.69811, 8.95675], [1.256739, 2.974943, 8.026587], [1.250223, 0.412883, 7.101516], [3.48274, 1.693211, 6.379689], [1.327898, 5.421952, 17.299248], [3.631543, 6.58187, 18.505559], [5.854678, 7.876748, 19.21225], [1.404974, 5.292084, 20.157596], [3.626524, 6.587328, 21.085466], [5.858618, 7.867497, 21.99138], [3.333771, 4.522904, 0.463664], [5.565866, 5.803073, 1.369579], [7.787415, 7.098316, 2.297448], [3.337712, 4.513653, 3.242795], [5.560846, 5.80853, 3.949485], [7.864491, 6.968448, 5.155797], [3.481485, 6.837896, 16.075356], [3.485838, 4.258931, 15.353528], [5.707486, 5.556164, 14.428457], [3.483994, 6.832996, 13.498294], [3.48085, 4.267615, 12.601157], [5.709491, 5.552866, 11.690782], [3.482898, 6.837535, 10.764262], [3.483375, 4.263492, 9.853887], [5.708395, 5.557404, 8.95675], [3.484903, 6.834237, 8.026587], [3.478387, 4.272176, 7.101516], [5.710904, 5.552505, 6.379689], [3.556062, 1.562659, 17.299248], [5.859707, 2.722577, 18.505559], [8.082842, 4.017454, 19.21225], [3.633139, 1.432791, 20.157596], [5.854688, 2.728034, 21.085466], [8.086783, 4.008203, 21.99138], [5.561936, 0.66361, 0.463664], [7.79403, 1.943779, 1.369579], [10.01558, 3.239023, 2.297448], [5.565876, 0.654359, 3.242795], [7.789011, 1.949237, 3.949485], [10.092656, 3.109155, 5.155797], [5.70965, 2.978602, 16.075356], [10.17033, 8.118224, 15.353528], [7.935651, 1.69687, 14.428457], [5.712159, 2.973703, 13.498294], [10.165342, 8.126909, 12.601157], [7.937656, 1.693572, 11.690782], [5.711063, 2.978241, 10.764262], [5.71154, 0.404198, 9.853887], [7.936559, 1.69811, 8.95675], [5.713068, 2.974943, 8.026587], [5.706552, 0.412883, 7.101516], [7.939069, 1.693211, 6.379689], [5.784226, 5.421952, 17.299248], [8.087871, 6.58187, 18.505559], [10.311006, 7.876748, 19.21225], [5.861303, 5.292084, 20.157596], [8.082852, 6.587328, 21.085466], [10.314947, 7.867497, 21.99138], [7.7901, 4.522904, 0.463664], [10.022194, 5.803073, 1.369579], [12.243744, 7.098316, 2.297448], [7.79404, 4.513653, 3.242795], [10.017175, 5.80853, 3.949485], [12.32082, 6.968448, 5.155797], [7.937814, 6.837896, 16.075356], [7.942166, 4.258931, 15.353528], [10.163815, 5.556164, 14.428457], [7.940323, 6.832996, 13.498294], [7.937178, 4.267615, 12.601157], [10.16582, 5.552866, 11.690782], [7.939227, 6.837535, 10.764262], [7.939704, 4.263492, 9.853887], [10.164723, 5.557404, 8.95675], [7.941232, 6.834237, 8.026587], [7.934716, 4.272176, 7.101516], [10.167233, 5.552505, 6.379689]]}}, {"cell": "Σ3(111) tilt boundary with one Co", "site": "in place of one Mo, 0.2 Å from site 1, with like sites only 2.45 Å apart, 11 neighbours at 2.39–3.02 Å and the next at 4.06, +1.2 µB", "energy_from_the_grain_eV": -1.15, "dft_version": "0.2.0", "k_mesh": [5, 5, 2], "energy_eV": -477035.79454056907, "stress_GPa": [[3.206, -0.0109, 0.0381], [-0.0109, 3.1696, -0.1413], [0.0381, -0.1413, 2.3073]], "total_site_moment_bohr_magnetons": 1.23, "start_made_by": "relaxation in the learned potential PET-OMat", "start_angstrom": {"symbols": ["Mo", "Mo", "Mo", "Mo", "Mo", "Mo", "Mo", "Mo", "Mo", "Mo", "Mo", "Mo", "Mo", "Mo", "Mo", "Mo", "Mo", "Mo", "Mo", "Mo", "Mo", "Mo", "Mo", "Mo", "Mo", "Mo", "Mo", "Mo", "Mo", "Mo", "Mo", "Mo", "Mo", "Mo", "Mo", "Mo", "Mo", "Mo", "Mo", "Mo", "Mo", "Mo", "Mo", "Mo", "Mo", "Mo", "Mo", "Mo", "Mo", "Mo", "Mo", "Mo", "Mo", "Mo", "Mo", "Mo", "Mo", "Mo", "Mo", "Mo", "Mo", "Mo", "Mo", "Mo", "Mo", "Mo", "Mo", "Mo", "Mo", "Mo", "Mo", "Mo", "Mo", "Mo", "Mo", "Mo", "Mo", "Mo", "Mo", "Mo", "Mo", "Mo", "Co", "Mo", "Mo", "Mo", "Mo", "Mo", "Mo", "Mo", "Mo", "Mo", "Mo", "Mo", "Mo", "Mo"], "cell": [[8.912657, 0.0, 0.0], [4.456328, 7.718587, 0.0], [-1.931076, 0.771859, 22.430559]], "positions": [[-0.898153, 1.565278, 17.311127], [1.415203, 2.727861, 18.523378], [3.637324, 4.020548, 19.23583], [-0.81187, 1.435004, 20.181419], [1.409155, 2.729281, 21.116825], [3.642773, 4.008707, 22.021745], [1.119008, 0.662072, 0.512819], [3.362869, 1.949511, 1.414201], [5.573157, 3.240295, 2.30958], [1.122329, 0.653744, 3.267912], [3.355717, 1.958403, 3.964764], [5.635952, 3.111579, 5.165049], [1.246794, 2.981839, 16.084554], [5.707554, 8.123035, 15.350471], [3.472828, 1.702535, 14.426036], [1.248782, 2.981907, 13.493358], [5.701122, 8.132973, 12.593794], [3.47247, 1.700059, 11.68157], [1.246546, 2.991182, 10.746109], [1.244782, 0.414189, 9.834908], [3.473467, 1.712219, 8.946244], [1.247542, 3.015284, 7.985756], [1.240005, 0.421803, 7.112373], [3.47164, 1.681604, 6.382442], [1.330271, 5.424504, 17.308433], [3.641445, 6.584426, 18.523144], [5.863183, 7.881215, 19.235702], [1.415481, 5.294678, 20.185002], [3.637635, 6.589865, 21.115855], [5.866758, 7.871265, 22.025164], [3.339153, 4.527427, 0.499069], [5.579341, 5.792169, 1.411161], [7.843057, 7.074458, 2.358964], [3.319788, 4.536752, 3.334759], [5.571889, 5.805387, 3.962016], [7.877475, 6.961905, 5.174747], [3.475708, 6.842417, 16.084278], [3.479999, 4.263175, 15.355493], [5.700179, 5.559838, 14.425785], [3.474686, 6.836686, 13.493931], [3.471774, 4.274165, 12.590753], [5.700945, 5.559806, 11.680432], [3.470665, 6.841363, 10.746772], [3.46906, 4.273168, 9.833443], [5.697859, 5.557723, 8.943624], [3.453434, 6.825308, 7.995428], [3.431612, 4.29951, 7.040007], [5.708844, 5.566085, 6.38134], [3.557694, 1.565708, 17.308915], [5.867833, 2.727589, 18.524372], [8.093416, 4.01853, 19.234793], [3.644221, 1.434839, 20.186093], [5.866326, 2.729057, 21.117494], [8.098495, 4.001482, 22.024357], [5.574163, 0.655042, 0.504129], [7.793091, 1.951564, 1.416518], [10.027484, 3.275825, 2.34981], [5.573501, 0.594654, 3.364535], [7.786269, 1.959795, 3.966686], [10.092326, 3.092001, 5.151542], [5.703967, 2.982497, 16.0856], [10.165027, 8.122904, 15.354449], [7.928158, 1.702058, 14.426373], [5.704721, 2.979526, 13.496034], [10.157671, 8.131095, 12.59229], [7.929899, 1.699835, 11.682641], [5.701882, 2.985983, 10.755477], [5.703215, 0.407631, 9.841185], [7.92447, 1.710566, 8.948304], [5.701755, 2.986411, 8.01354], [5.698403, 0.401791, 7.084485], [7.9319, 1.686666, 6.38352], [5.785742, 5.425081, 17.30859], [8.097539, 6.586394, 18.518725], [10.32339, 7.881024, 19.2354], [5.872921, 5.294375, 20.185595], [8.093814, 6.589179, 21.094943], [10.331376, 7.872209, 22.025015], [7.809925, 4.527664, 0.500525], [10.035635, 5.799773, 1.346217], [12.217339, 7.077494, 2.355811], [7.844133, 4.54871, 3.3528], [10.041803, 5.793585, 3.763784], [12.320698, 6.968327, 5.164342], [7.931651, 6.842019, 16.080271], [7.936618, 4.262737, 15.354687], [10.157355, 5.560323, 14.426671], [7.935091, 6.837027, 13.493019], [7.930944, 4.274098, 12.591123], [10.157786, 5.559128, 11.669275], [7.933431, 6.842231, 10.747037], [7.935446, 4.272164, 9.837016], [10.154481, 5.565589, 8.893265], [7.950346, 6.828624, 8.003271], [7.95617, 4.293494, 7.05638], [10.140456, 5.598685, 6.126429]]}, "relaxed_by_dft_angstrom": {"symbols": ["Mo", "Mo", "Mo", "Mo", "Mo", "Mo", "Mo", "Mo", "Mo", "Mo", "Mo", "Mo", "Mo", "Mo", "Mo", "Mo", "Mo", "Mo", "Mo", "Mo", "Mo", "Mo", "Mo", "Mo", "Mo", "Mo", "Mo", "Mo", "Mo", "Mo", "Mo", "Mo", "Mo", "Mo", "Mo", "Mo", "Mo", "Mo", "Mo", "Mo", "Mo", "Mo", "Mo", "Mo", "Mo", "Mo", "Mo", "Mo", "Mo", "Mo", "Mo", "Mo", "Mo", "Mo", "Mo", "Mo", "Mo", "Mo", "Mo", "Mo", "Mo", "Mo", "Mo", "Mo", "Mo", "Mo", "Mo", "Mo", "Mo", "Mo", "Mo", "Mo", "Mo", "Mo", "Mo", "Mo", "Mo", "Mo", "Mo", "Mo", "Mo", "Mo", "Co", "Mo", "Mo", "Mo", "Mo", "Mo", "Mo", "Mo", "Mo", "Mo", "Mo", "Mo", "Mo", "Mo"], "cell": [[8.912657, 0.0, 0.0], [4.456328, 7.718587, 0.0], [-1.931076, 0.771859, 22.430559]], "positions": [[-0.899653, 1.567835, 17.29983], [1.411433, 2.731596, 18.525986], [3.633105, 4.023022, 19.238505], [-0.816486, 1.438934, 20.17713], [1.404865, 2.733819, 21.115152], [3.638164, 4.011555, 22.02407], [1.114613, 0.665035, 0.517488], [3.35356, 1.949479, 1.412881], [5.567022, 3.24341, 2.31269], [1.114436, 0.657232, 3.299038], [3.345673, 1.963949, 3.957825], [5.636484, 3.110515, 5.177056], [1.248541, 2.976662, 16.086041], [5.711398, 8.119566, 15.344112], [3.475387, 1.70094, 14.422826], [1.252663, 2.978969, 13.491613], [5.704358, 8.13069, 12.594459], [3.47695, 1.696942, 11.679814], [1.248985, 2.987189, 10.749181], [1.247515, 0.412848, 9.836702], [3.473595, 1.709282, 8.942541], [1.254849, 3.006823, 7.981232], [1.243482, 0.419352, 7.107736], [3.480887, 1.666792, 6.368574], [1.329208, 5.425438, 17.304977], [3.637006, 6.587711, 18.524483], [5.858667, 7.884396, 19.240121], [1.411604, 5.298392, 20.182052], [3.632772, 6.592022, 21.112899], [5.859175, 7.875743, 22.020295], [3.333275, 4.533281, 0.491865], [5.576073, 5.799363, 1.409814], [7.834795, 7.080631, 2.364755], [3.314272, 4.540049, 3.329754], [5.562909, 5.806298, 3.952215], [7.900632, 6.948248, 5.18784], [3.47984, 6.841687, 16.084697], [3.482656, 4.260369, 15.352989], [5.702097, 5.556445, 14.422113], [3.479231, 6.834155, 13.492209], [3.475536, 4.271729, 12.591225], [5.704937, 5.557368, 11.678417], [3.475388, 6.841953, 10.749366], [3.472383, 4.269792, 9.835589], [5.700557, 5.558962, 8.939341], [3.464646, 6.823245, 7.993889], [3.444752, 4.292325, 7.04136], [5.721526, 5.566779, 6.366534], [3.558037, 1.564608, 17.307489], [5.862208, 2.731717, 18.526415], [8.088465, 4.019955, 19.239507], [3.639779, 1.43721, 20.183294], [5.86159, 2.733261, 21.116128], [8.094533, 4.003327, 22.022173], [5.567484, 0.657559, 0.494214], [7.790326, 1.953937, 1.415357], [10.021263, 3.27852, 2.348654], [5.564615, 0.60078, 3.373099], [7.786706, 1.958692, 3.955724], [10.095031, 3.115721, 5.159815], [5.708694, 2.978141, 16.084629], [10.167262, 8.11991, 15.34638], [7.932092, 1.69896, 14.422721], [5.707219, 2.978082, 13.493483], [10.160361, 8.130704, 12.594141], [7.932074, 1.69767, 11.681044], [5.705345, 2.984343, 10.751118], [5.70811, 0.405488, 9.839517], [7.932577, 1.706631, 8.945653], [5.70523, 2.983813, 8.009684], [5.704849, 0.399509, 7.100821], [7.938734, 1.681261, 6.368489], [5.787211, 5.425321, 17.307282], [8.093286, 6.589193, 18.515242], [10.319985, 7.885035, 19.238919], [5.868438, 5.298697, 20.18341], [8.089784, 6.592501, 21.096605], [10.330177, 7.875892, 22.021684], [7.8048, 4.53511, 0.492631], [10.026242, 5.808554, 1.348633], [12.214605, 7.083952, 2.354901], [7.837305, 4.552248, 3.363374], [10.045209, 5.794346, 3.775997], [12.302615, 6.956488, 5.173093], [7.934294, 6.839032, 16.076177], [7.939453, 4.260007, 15.347965], [10.162049, 5.556456, 14.423796], [7.937282, 6.834761, 13.490181], [7.932517, 4.271762, 12.592927], [10.160784, 5.557818, 11.670471], [7.935165, 6.841809, 10.750072], [7.940331, 4.268256, 9.837253], [10.160727, 5.560643, 8.909067], [7.949449, 6.828504, 8.008153], [7.954908, 4.288277, 7.069912], [10.142249, 5.593908, 6.152327]]}}, {"cell": "Σ3(111) tilt boundary with one Co", "site": "interstitial, 11 neighbours at 2.23–2.90 Å and the next at 3.87", "energy_from_the_grain_eV": -1.057, "dft_version": "0.2.0", "k_mesh": [5, 5, 2], "energy_eV": -482003.23260514066, "stress_GPa": [[1.436, 0.0062, 0.2577], [0.0062, 1.4392, -0.3457], [0.2577, -0.3457, -1.5771]], "total_site_moment_bohr_magnetons": 0.04, "start_made_by": "relaxation in the learned potential PET-OMat", "start_angstrom": {"symbols": ["Mo", "Mo", "Mo", "Mo", "Mo", "Mo", "Mo", "Mo", "Mo", "Mo", "Mo", "Mo", "Mo", "Mo", "Mo", "Mo", "Mo", "Mo", "Mo", "Mo", "Mo", "Mo", "Mo", "Mo", "Mo", "Mo", "Mo", "Mo", "Mo", "Mo", "Mo", "Mo", "Mo", "Mo", "Mo", "Mo", "Mo", "Mo", "Mo", "Mo", "Mo", "Mo", "Mo", "Mo", "Mo", "Mo", "Mo", "Mo", "Mo", "Mo", "Mo", "Mo", "Mo", "Mo", "Mo", "Mo", "Mo", "Mo", "Mo", "Mo", "Mo", "Mo", "Mo", "Mo", "Mo", "Mo", "Mo", "Mo", "Mo", "Mo", "Mo", "Mo", "Mo", "Mo", "Mo", "Mo", "Mo", "Mo", "Mo", "Mo", "Mo", "Mo", "Mo", "Mo", "Mo", "Mo", "Mo", "Mo", "Mo", "Mo", "Mo", "Mo", "Mo", "Mo", "Mo", "Mo", "Co"], "cell": [[8.912657, 0.0, 0.0], [4.456328, 7.718587, 0.0], [-1.931076, 0.771859, 22.430559]], "positions": [[-0.8787, 1.590035, 17.307287], [1.380646, 2.796244, 18.51916], [3.607164, 4.095291, 19.227102], [-0.829596, 1.515957, 20.228474], [1.376945, 2.798757, 21.109178], [3.612391, 4.079731, 22.02423], [1.093752, 0.735094, 0.506837], [3.319728, 2.009712, 1.397501], [5.54218, 3.303667, 2.326478], [1.096129, 0.716096, 3.277473], [3.318702, 2.011738, 3.969321], [5.632238, 3.125676, 5.165315], [1.271129, 2.934992, 16.074527], [5.73284, 8.068965, 15.348151], [3.480287, 1.662707, 14.370777], [1.271597, 2.933048, 13.486534], [5.724633, 8.08222, 12.579056], [3.487685, 1.659811, 11.660484], [1.267353, 2.941424, 10.745377], [1.266866, 0.369518, 9.836001], [3.489444, 1.666444, 8.941923], [1.265879, 2.943183, 8.016983], [1.257517, 0.385434, 7.088722], [3.489339, 1.66655, 6.379384], [1.330218, 5.407769, 17.320569], [3.581029, 6.673052, 18.513112], [5.830279, 7.944387, 19.224914], [1.382075, 5.345659, 20.228338], [3.62524, 6.646114, 21.125623], [5.83793, 7.934887, 22.023836], [3.315049, 4.58273, 0.506536], [5.55846, 5.863023, 1.405075], [7.770618, 7.163676, 2.326351], [3.322879, 4.573766, 3.27684], [5.548373, 5.870088, 3.971718], [7.86032, 6.984958, 5.165209], [3.492284, 6.798074, 16.046874], [3.508806, 4.217154, 15.349662], [5.72912, 5.507249, 14.420863], [3.518359, 6.781775, 13.460398], [3.49961, 4.228403, 12.579236], [5.723904, 5.513504, 11.666151], [3.504032, 6.79578, 10.734066], [3.494675, 4.228107, 9.836072], [5.71902, 5.52442, 8.942578], [3.494635, 6.802106, 8.014876], [3.48535, 4.244385, 7.08847], [5.718645, 5.525085, 6.380556], [3.529463, 1.594313, 17.287808], [5.835092, 2.786264, 18.543026], [8.054025, 4.094777, 19.228775], [3.594835, 1.514941, 20.228462], [5.833667, 2.820566, 21.132865], [8.063173, 4.080146, 22.024575], [5.536244, 0.735042, 0.507051], [7.775905, 2.021563, 1.407294], [9.999355, 3.303673, 2.326668], [5.54955, 0.716091, 3.277988], [7.775035, 2.013277, 3.972073], [10.089682, 3.125109, 5.165929], [5.729877, 2.905843, 16.078158], [10.185216, 8.078571, 15.056943], [7.968776, 1.662626, 14.371281], [5.728038, 2.954957, 13.46914], [10.179216, 8.087713, 12.491121], [7.95865, 1.659952, 11.660584], [5.723877, 2.951598, 10.736807], [5.722954, 0.369528, 9.829101], [7.947781, 1.666756, 8.942247], [5.722216, 2.943611, 8.01454], [5.712675, 0.385825, 7.084053], [7.947492, 1.665788, 6.381166], [5.783207, 5.437862, 17.303306], [8.08207, 6.668699, 18.530714], [10.291531, 7.94562, 19.526747], [5.834953, 5.370971, 20.17674], [8.042873, 6.64675, 21.130266], [10.295315, 7.935904, 22.117133], [7.770805, 4.591179, 0.49937], [9.993476, 5.863197, 1.406708], [12.22718, 7.163297, 2.336129], [7.778944, 4.574845, 3.278687], [10.001438, 5.870333, 3.972078], [12.318043, 6.983773, 5.168385], [7.977272, 6.804292, 16.066282], [7.955399, 4.217993, 15.351647], [10.181135, 5.493867, 14.371007], [7.937691, 6.782105, 13.465327], [7.950152, 4.228319, 12.579555], [10.179385, 5.505801, 11.660208], [7.943291, 6.795553, 10.735681], [7.951453, 4.228239, 9.836209], [10.174648, 5.52334, 8.942061], [7.950127, 6.802253, 8.014524], [7.941572, 4.244612, 7.087476], [10.175128, 5.524404, 6.380888], [5.778069, 0.292082, 17.296826]]}, "relaxed_by_dft_angstrom": {"symbols": ["Mo", "Mo", "Mo", "Mo", "Mo", "Mo", "Mo", "Mo", "Mo", "Mo", "Mo", "Mo", "Mo", "Mo", "Mo", "Mo", "Mo", "Mo", "Mo", "Mo", "Mo", "Mo", "Mo", "Mo", "Mo", "Mo", "Mo", "Mo", "Mo", "Mo", "Mo", "Mo", "Mo", "Mo", "Mo", "Mo", "Mo", "Mo", "Mo", "Mo", "Mo", "Mo", "Mo", "Mo", "Mo", "Mo", "Mo", "Mo", "Mo", "Mo", "Mo", "Mo", "Mo", "Mo", "Mo", "Mo", "Mo", "Mo", "Mo", "Mo", "Mo", "Mo", "Mo", "Mo", "Mo", "Mo", "Mo", "Mo", "Mo", "Mo", "Mo", "Mo", "Mo", "Mo", "Mo", "Mo", "Mo", "Mo", "Mo", "Mo", "Mo", "Mo", "Mo", "Mo", "Mo", "Mo", "Mo", "Mo", "Mo", "Mo", "Mo", "Mo", "Mo", "Mo", "Mo", "Mo", "Co"], "cell": [[8.912657, 0.0, 0.0], [4.456328, 7.718587, 0.0], [-1.931076, 0.771859, 22.430559]], "positions": [[-0.899184, 1.578198, 17.306517], [1.369556, 2.804883, 18.52864], [3.59022, 4.092565, 19.244639], [-0.847658, 1.519968, 20.230383], [1.371539, 2.806295, 21.121461], [3.604665, 4.087579, 22.031088], [1.084919, 0.743102, 0.515894], [3.314324, 2.016952, 1.407647], [5.535632, 3.311123, 2.33713], [1.088511, 0.721482, 3.289473], [3.315826, 2.018772, 3.974927], [5.63096, 3.126289, 5.166389], [1.27869, 2.92483, 16.063409], [5.739434, 8.073896, 15.337822], [3.497984, 1.647381, 14.366442], [1.278674, 2.928072, 13.471156], [5.730851, 8.07915, 12.572828], [3.495948, 1.652121, 11.651913], [1.272358, 2.935727, 10.735329], [1.271695, 0.365624, 9.828993], [3.496482, 1.661298, 8.937912], [1.269149, 2.938096, 8.009703], [1.260376, 0.380369, 7.080727], [3.491785, 1.660546, 6.381233], [1.326194, 5.432307, 17.305906], [3.584249, 6.678475, 18.525954], [5.824646, 7.960342, 19.248801], [1.373933, 5.367273, 20.22766], [3.625448, 6.647512, 21.140614], [5.831926, 7.944927, 22.031772], [3.309111, 4.596075, 0.516879], [5.549502, 5.872317, 1.409149], [7.766073, 7.174842, 2.337055], [3.316215, 4.580089, 3.289562], [5.546528, 5.876418, 3.97478], [7.859297, 6.985753, 5.168177], [3.511897, 6.776372, 16.035596], [3.505777, 4.20597, 15.335158], [5.735776, 5.499543, 14.39981], [3.528678, 6.776038, 13.450491], [3.502986, 4.21999, 12.572416], [5.730063, 5.507604, 11.644796], [3.508322, 6.790966, 10.733099], [3.498189, 4.221854, 9.828684], [5.723064, 5.519987, 8.935629], [3.498412, 6.796272, 8.010615], [3.487535, 4.238679, 7.078466], [5.721103, 5.520016, 6.377938], [3.547708, 1.580603, 17.308263], [5.818622, 2.804471, 18.554028], [8.056443, 4.093589, 19.238391], [3.594484, 1.520677, 20.236191], [5.830635, 2.832458, 21.145502], [8.059999, 4.086978, 22.029154], [5.532847, 0.743555, 0.51523], [7.771989, 2.025584, 1.411846], [9.997084, 3.310807, 2.337055], [5.546274, 0.720744, 3.286747], [7.77008, 2.021515, 3.979306], [10.087151, 3.127312, 5.164898], [5.743874, 2.912877, 16.064052], [10.191142, 8.074078, 15.064325], [7.968364, 1.647655, 14.362349], [5.732322, 2.955308, 13.454817], [10.185859, 8.081424, 12.505821], [7.962642, 1.652438, 11.652025], [5.7283, 2.945399, 10.733749], [5.727563, 0.364247, 9.824933], [7.948053, 1.661137, 8.939584], [5.725985, 2.938274, 8.006737], [5.715398, 0.379445, 7.068409], [7.952669, 1.656901, 6.383099], [5.780337, 5.438307, 17.297976], [8.056262, 6.680286, 18.543992], [10.284402, 7.950433, 19.527081], [5.828668, 5.377801, 20.192815], [8.033934, 6.646532, 21.143625], [10.289651, 7.944698, 22.097035], [7.765208, 4.601156, 0.525545], [9.992482, 5.870962, 1.410872], [12.223141, 7.171335, 2.345724], [7.774562, 4.581442, 3.29109], [9.996618, 5.879007, 3.978284], [12.319167, 6.982344, 5.175159], [7.974611, 6.775934, 16.053112], [7.971733, 4.207215, 15.330553], [10.189482, 5.494026, 14.359186], [7.938227, 6.777514, 13.453494], [7.958216, 4.22043, 12.571919], [10.185319, 5.502406, 11.651697], [7.948451, 6.791432, 10.733545], [7.957255, 4.222186, 9.827608], [10.178133, 5.522857, 8.939556], [7.953557, 6.796762, 8.007896], [7.944302, 4.238303, 7.074929], [10.17984, 5.517649, 6.381659], [5.778299, 0.289825, 17.294283]]}}, {"cell": "clean Σ5(310) tilt boundary", "k_mesh": [4, 3, 2], "energy_eV": -536478.7036538422, "stress_GPa": [[3.341, 0.0, -0.0], [0.0, 1.9473, -0.0], [-0.0, -0.0, 0.4191]], "total_site_moment_bohr_magnetons": 0.0, "start_made_by": "relaxation in the learned potential PET-OMat", "start_angstrom": {"symbols": ["Mo", "Mo", "Mo", "Mo", "Mo", "Mo", "Mo", "Mo", "Mo", "Mo", "Mo", "Mo", "Mo", "Mo", "Mo", "Mo", "Mo", "Mo", "Mo", "Mo", "Mo", "Mo", "Mo", "Mo", "Mo", "Mo", "Mo", "Mo", "Mo", "Mo", "Mo", "Mo", "Mo", "Mo", "Mo", "Mo", "Mo", "Mo", "Mo", "Mo", "Mo", "Mo", "Mo", "Mo", "Mo", "Mo", "Mo", "Mo", "Mo", "Mo", "Mo", "Mo", "Mo", "Mo", "Mo", "Mo", "Mo", "Mo", "Mo", "Mo", "Mo", "Mo", "Mo", "Mo", "Mo", "Mo", "Mo", "Mo", "Mo", "Mo", "Mo", "Mo", "Mo", "Mo", "Mo", "Mo", "Mo", "Mo", "Mo", "Mo", "Mo", "Mo", "Mo", "Mo", "Mo", "Mo", "Mo", "Mo", "Mo", "Mo", "Mo", "Mo", "Mo", "Mo", "Mo", "Mo", "Mo", "Mo", "Mo", "Mo", "Mo", "Mo", "Mo", "Mo", "Mo", "Mo", "Mo", "Mo"], "cell": [[9.4533, 0.0, 0.0], [0.0, 9.964653, 0.0], [0.0, 0.0, 18.447028]], "positions": [[1.595761, 3.231498, 14.533209], [3.253524, 1.236072, 15.439747], [3.229547, 4.246029, 16.446156], [1.664673, 2.236497, 17.459469], [0.089123, 0.262707, 18.42249], [3.229547, 3.235501, 0.988775], [1.677974, 1.263132, 1.995184], [1.595761, 4.250032, 2.901722], [3.5426, 2.213315, 4.105708], [1.96705, 0.285889, 13.329222], [2.338338, 3.231498, 12.125236], [0.680576, 1.236072, 11.218698], [3.855652, 4.246029, 10.212289], [2.269427, 2.236497, 9.198976], [0.693877, 0.262707, 8.235955], [3.855652, 3.235501, 7.222642], [2.256126, 1.263132, 6.216233], [2.338338, 4.250032, 5.309695], [3.171311, 8.213825, 14.533209], [4.829074, 6.218399, 15.439747], [4.805097, 9.228356, 16.446156], [3.240223, 7.218823, 17.459469], [1.664673, 5.245033, 18.42249], [4.805097, 8.217828, 0.988775], [3.253524, 6.245458, 1.995184], [3.171311, 9.232358, 2.901722], [5.11815, 7.195641, 4.105708], [3.5426, 5.268216, 13.329222], [3.913888, 8.213825, 12.125236], [2.256126, 6.218399, 11.218698], [5.431202, 9.228356, 10.212289], [3.844977, 7.218823, 9.198976], [2.269427, 5.245033, 8.235955], [5.431202, 8.217828, 7.222642], [3.831676, 6.245458, 6.216233], [3.913888, 9.232358, 5.309695], [4.746861, 3.231498, 14.533209], [6.404624, 1.236072, 15.439747], [6.380647, 4.246029, 16.446156], [4.815773, 2.236497, 17.459469], [3.240223, 0.262707, 18.42249], [6.380647, 3.235501, 0.988775], [4.829074, 1.263132, 1.995184], [4.746861, 4.250032, 2.901722], [6.6937, 2.213315, 4.105708], [5.11815, 0.285889, 13.329222], [5.489438, 3.231498, 12.125236], [3.831676, 1.236072, 11.218698], [7.006752, 4.246029, 10.212289], [5.420527, 2.236497, 9.198976], [3.844977, 0.262707, 8.235955], [7.006752, 3.235501, 7.222642], [5.407226, 1.263132, 6.216233], [5.489438, 4.250032, 5.309695], [6.322411, 8.213825, 14.533209], [7.980174, 6.218399, 15.439747], [7.956197, 9.228356, 16.446156], [6.391323, 7.218823, 17.459469], [4.815773, 5.245033, 18.42249], [7.956197, 8.217828, 0.988775], [6.404624, 6.245458, 1.995184], [6.322411, 9.232358, 2.901722], [8.26925, 7.195641, 4.105708], [6.6937, 5.268216, 13.329222], [7.064988, 8.213825, 12.125236], [5.407226, 6.218399, 11.218698], [8.582302, 9.228356, 10.212289], [6.996077, 7.218823, 9.198976], [5.420527, 5.245033, 8.235955], [8.582302, 8.217828, 7.222642], [6.982776, 6.245458, 6.216233], [7.064988, 9.232358, 5.309695], [7.897961, 3.231498, 14.533209], [0.102424, 1.236072, 15.439747], [0.078447, 4.246029, 16.446156], [7.966873, 2.236497, 17.459469], [6.391323, 0.262707, 18.42249], [0.078447, 3.235501, 0.988775], [7.980174, 1.263132, 1.995184], [7.897961, 4.250032, 2.901722], [0.3915, 2.213315, 4.105708], [8.26925, 0.285889, 13.329222], [8.640538, 3.231498, 12.125236], [6.982776, 1.236072, 11.218698], [0.704552, 4.246029, 10.212289], [8.571627, 2.236497, 9.198976], [6.996077, 0.262707, 8.235955], [0.704552, 3.235501, 7.222642], [8.558326, 1.263132, 6.216233], [8.640538, 4.250032, 5.309695], [0.020211, 8.213825, 14.533209], [1.677974, 6.218399, 15.439747], [1.653997, 9.228356, 16.446156], [0.089123, 7.218823, 17.459469], [7.966873, 5.245033, 18.42249], [1.653997, 8.217828, 0.988775], [0.102424, 6.245458, 1.995184], [0.020211, 9.232358, 2.901722], [1.96705, 7.195641, 4.105708], [0.3915, 5.268216, 13.329222], [0.762788, 8.213825, 12.125236], [8.558326, 6.218399, 11.218698], [2.280102, 9.228356, 10.212289], [0.693877, 7.218823, 9.198976], [8.571627, 5.245033, 8.235955], [2.280102, 8.217828, 7.222642], [0.680576, 6.245458, 6.216233], [0.762788, 9.232358, 5.309695]]}, "relaxed_by_dft_angstrom": {"symbols": ["Mo", "Mo", "Mo", "Mo", "Mo", "Mo", "Mo", "Mo", "Mo", "Mo", "Mo", "Mo", "Mo", "Mo", "Mo", "Mo", "Mo", "Mo", "Mo", "Mo", "Mo", "Mo", "Mo", "Mo", "Mo", "Mo", "Mo", "Mo", "Mo", "Mo", "Mo", "Mo", "Mo", "Mo", "Mo", "Mo", "Mo", "Mo", "Mo", "Mo", "Mo", "Mo", "Mo", "Mo", "Mo", "Mo", "Mo", "Mo", "Mo", "Mo", "Mo", "Mo", "Mo", "Mo", "Mo", "Mo", "Mo", "Mo", "Mo", "Mo", "Mo", "Mo", "Mo", "Mo", "Mo", "Mo", "Mo", "Mo", "Mo", "Mo", "Mo", "Mo", "Mo", "Mo", "Mo", "Mo", "Mo", "Mo", "Mo", "Mo", "Mo", "Mo", "Mo", "Mo", "Mo", "Mo", "Mo", "Mo", "Mo", "Mo", "Mo", "Mo", "Mo", "Mo", "Mo", "Mo", "Mo", "Mo", "Mo", "Mo", "Mo", "Mo", "Mo", "Mo", "Mo", "Mo", "Mo", "Mo"], "cell": [[9.4533, 0.0, 0.0], [0.0, 9.964653, 0.0], [0.0, 0.0, 18.447028]], "positions": [[1.545399, 3.231397, 14.525687], [3.215386, 1.236383, 15.444027], [3.210681, 4.246553, 16.451432], [1.638104, 2.239576, 17.453276], [0.062554, 0.259628, 18.428683], [3.210681, 3.234977, 0.983498], [1.639836, 1.262821, 1.990903], [1.545399, 4.250133, 2.909244], [3.5426, 2.216938, 4.105708], [1.96705, 0.282266, 13.329222], [2.388701, 3.231397, 12.132758], [0.718713, 1.236383, 11.214417], [3.874518, 4.246553, 10.207012], [2.295996, 2.239576, 9.205169], [0.720446, 0.259628, 8.229762], [3.874518, 3.234977, 7.227918], [2.294263, 1.262821, 6.220513], [2.388701, 4.250133, 5.302173], [3.120949, 8.213724, 14.525687], [4.790936, 6.218709, 15.444027], [4.786231, 9.22888, 16.451432], [3.213654, 7.221902, 17.453276], [1.638104, 5.241955, 18.428683], [4.786231, 8.217304, 0.983498], [3.215386, 6.245147, 1.990903], [3.120949, 9.23246, 2.909244], [5.11815, 7.199264, 4.105708], [3.5426, 5.264593, 13.329222], [3.964251, 8.213724, 12.132758], [2.294263, 6.218709, 11.214417], [5.450068, 9.22888, 10.207012], [3.871546, 7.221902, 9.205169], [2.295996, 5.241955, 8.229762], [5.450068, 8.217304, 7.227918], [3.869813, 6.245147, 6.220513], [3.964251, 9.23246, 5.302173], [4.696499, 3.231397, 14.525687], [6.366486, 1.236383, 15.444027], [6.361781, 4.246553, 16.451432], [4.789204, 2.239576, 17.453276], [3.213654, 0.259628, 18.428683], [6.361781, 3.234977, 0.983498], [4.790936, 1.262821, 1.990903], [4.696499, 4.250133, 2.909244], [6.6937, 2.216938, 4.105708], [5.11815, 0.282266, 13.329222], [5.539801, 3.231397, 12.132758], [3.869813, 1.236383, 11.214417], [7.025618, 4.246553, 10.207012], [5.447096, 2.239576, 9.205169], [3.871546, 0.259628, 8.229762], [7.025618, 3.234977, 7.227918], [5.445363, 1.262821, 6.220513], [5.539801, 4.250133, 5.302173], [6.272049, 8.213724, 14.525687], [7.942036, 6.218709, 15.444027], [7.937331, 9.22888, 16.451432], [6.364754, 7.221902, 17.453276], [4.789204, 5.241955, 18.428683], [7.937331, 8.217304, 0.983498], [6.366486, 6.245147, 1.990903], [6.272049, 9.23246, 2.909244], [8.26925, 7.199264, 4.105708], [6.6937, 5.264593, 13.329222], [7.115351, 8.213724, 12.132758], [5.445363, 6.218709, 11.214417], [8.601168, 9.22888, 10.207012], [7.022646, 7.221902, 9.205169], [5.447096, 5.241955, 8.229762], [8.601168, 8.217304, 7.227918], [7.020913, 6.245147, 6.220513], [7.115351, 9.23246, 5.302173], [7.847599, 3.231397, 14.525687], [0.064286, 1.236383, 15.444027], [0.059581, 4.246553, 16.451432], [7.940304, 2.239576, 17.453276], [6.364754, 0.259628, 18.428683], [0.059581, 3.234977, 0.983498], [7.942036, 1.262821, 1.990903], [7.847599, 4.250133, 2.909244], [0.3915, 2.216938, 4.105708], [8.26925, 0.282266, 13.329222], [8.690901, 3.231397, 12.132758], [7.020913, 1.236383, 11.214417], [0.723418, 4.246553, 10.207012], [8.598196, 2.239576, 9.205169], [7.022646, 0.259628, 8.229762], [0.723418, 3.234977, 7.227918], [8.596463, 1.262821, 6.220513], [8.690901, 4.250133, 5.302173], [-0.030151, 8.213724, 14.525687], [1.639836, 6.218709, 15.444027], [1.635131, 9.22888, 16.451432], [0.062554, 7.221902, 17.453276], [7.940304, 5.241955, 18.428683], [1.635131, 8.217304, 0.983498], [0.064286, 6.245147, 1.990903], [-0.030151, 9.23246, 2.909244], [1.96705, 7.199264, 4.105708], [0.3915, 5.264593, 13.329222], [0.813151, 8.213724, 12.132758], [8.596463, 6.218709, 11.214417], [2.298968, 9.22888, 10.207012], [0.720446, 7.221902, 9.205169], [8.598196, 5.241955, 8.229762], [2.298968, 8.217304, 7.227918], [0.718713, 6.245147, 6.220513], [0.813151, 9.23246, 5.302173]]}}, {"cell": "Σ5(310) tilt boundary with one Co", "site": "in place of one Mo, 0.2 Å from site 2, with like sites only 2.54 Å apart, 6 neighbours at 2.51–2.66 Å and the next at 2.94, +1.7 µB", "energy_from_the_grain_eV": -0.443, "dft_version": "0.2.0", "k_mesh": [4, 3, 2], "energy_eV": -536642.3115851828, "stress_GPa": [[3.8417, 0.0168, 0.2523], [0.0168, 2.6229, -0.1351], [0.2523, -0.1351, 1.2399]], "total_site_moment_bohr_magnetons": 1.91, "start_made_by": "relaxation in the learned potential PET-OMat", "start_angstrom": {"symbols": ["Mo", "Mo", "Mo", "Mo", "Mo", "Mo", "Mo", "Mo", "Mo", "Mo", "Mo", "Mo", "Mo", "Mo", "Mo", "Mo", "Mo", "Mo", "Mo", "Mo", "Mo", "Mo", "Mo", "Mo", "Mo", "Mo", "Mo", "Mo", "Mo", "Mo", "Mo", "Mo", "Mo", "Mo", "Mo", "Mo", "Mo", "Mo", "Mo", "Mo", "Mo", "Mo", "Mo", "Mo", "Mo", "Mo", "Mo", "Mo", "Mo", "Mo", "Mo", "Mo", "Mo", "Mo", "Mo", "Mo", "Mo", "Mo", "Mo", "Mo", "Mo", "Co", "Mo", "Mo", "Mo", "Mo", "Mo", "Mo", "Mo", "Mo", "Mo", "Mo", "Mo", "Mo", "Mo", "Mo", "Mo", "Mo", "Mo", "Mo", "Mo", "Mo", "Mo", "Mo", "Mo", "Mo", "Mo", "Mo", "Mo", "Mo", "Mo", "Mo", "Mo", "Mo", "Mo", "Mo", "Mo", "Mo", "Mo", "Mo", "Mo", "Mo", "Mo", "Mo", "Mo", "Mo", "Mo", "Mo"], "cell": [[9.4533, 0.0, 0.0], [0.0, 9.964653, 0.0], [0.0, 0.0, 18.447028]], "positions": [[1.556241, 3.229011, 14.538463], [3.228829, 1.232955, 15.463842], [3.226601, 4.243332, 16.467816], [1.661145, 2.235335, 17.474028], [0.083919, 0.259672, 18.444463], [3.230885, 3.231696, 1.002526], [1.674367, 1.256532, 2.016241], [1.560348, 4.25486, 2.914108], [3.548966, 2.209969, 4.105842], [1.968679, 0.283414, 13.340403], [2.37838, 3.235061, 12.138521], [0.707418, 1.240232, 11.217921], [3.862793, 4.252491, 10.211204], [2.27745, 2.244132, 9.209801], [0.694271, 0.261842, 8.227138], [3.856719, 3.245245, 7.231659], [2.262885, 1.27149, 6.227914], [2.374819, 4.254255, 5.308802], [3.131652, 8.215031, 14.536182], [4.802123, 6.21707, 15.460498], [4.804709, 9.224661, 16.477525], [3.228862, 7.216829, 17.461303], [1.656027, 5.242766, 18.441068], [4.819249, 8.212941, 1.016918], [3.236722, 6.249251, 2.005149], [3.172549, 9.224492, 2.915188], [5.12806, 7.264321, 4.114057], [3.545056, 5.26247, 13.340234], [3.956866, 8.218694, 12.137449], [2.285304, 6.224217, 11.222591], [5.436933, 9.233911, 10.208376], [3.856216, 7.227597, 9.202466], [2.279173, 5.248852, 8.234512], [5.43162, 8.233731, 7.216631], [3.858068, 6.257542, 6.203268], [3.907518, 9.246118, 5.332281], [4.707926, 3.228691, 14.542376], [6.376844, 1.231328, 15.47239], [6.375074, 4.24341, 16.470961], [4.810672, 2.229531, 17.48859], [3.246001, 0.256012, 18.458477], [6.375557, 3.228595, 1.008247], [4.861879, 1.213593, 2.060857], [4.709673, 4.261022, 2.917042], [6.692971, 2.212888, 4.089397], [5.120988, 0.285113, 13.342196], [5.531592, 3.236186, 12.139474], [3.860215, 1.241596, 11.223112], [7.013318, 4.252779, 10.208666], [5.430599, 2.245293, 9.208304], [3.850659, 0.267884, 8.240122], [7.008695, 3.239898, 7.227928], [5.419041, 1.266908, 6.22536], [5.526681, 4.25613, 5.306001], [6.280162, 8.216332, 14.537862], [7.950003, 6.217856, 15.457839], [7.953883, 9.229466, 16.46604], [6.382049, 7.222876, 17.475984], [4.808424, 5.241758, 18.448764], [7.97197, 8.218119, 0.985839], [6.388795, 6.285235, 2.026682], [6.422096, 9.215229, 2.784594], [8.260382, 7.198135, 4.109509], [6.694675, 5.264806, 13.338592], [7.106944, 8.218934, 12.136227], [5.437852, 6.224578, 11.218499], [8.585345, 9.230058, 10.200302], [7.006346, 7.230491, 9.195972], [5.431473, 5.25369, 8.22794], [8.557561, 8.230207, 7.19325], [6.998318, 6.261668, 6.20664], [7.022386, 9.259021, 5.162489], [7.854788, 3.230827, 14.537368], [0.074259, 1.234513, 15.457956], [0.073091, 4.24442, 16.462885], [7.959823, 2.237607, 17.473906], [6.390066, 0.244154, 18.477921], [0.08361, 3.240589, 0.993018], [7.980052, 1.272478, 2.013102], [7.858922, 4.256073, 2.914152], [0.388536, 2.217742, 4.108424], [8.268913, 0.285068, 13.337607], [8.680199, 3.234164, 12.137186], [7.01079, 1.239309, 11.211011], [0.71014, 4.251291, 10.209286], [8.580109, 2.241503, 9.200133], [7.002494, 0.256681, 8.202839], [0.70312, 3.237515, 7.229058], [8.548308, 1.244356, 6.197176], [8.673854, 4.250727, 5.305899], [-0.023129, 8.215859, 14.531894], [1.649944, 6.218067, 15.454417], [1.654301, 9.229077, 16.468162], [0.085729, 7.219391, 17.456524], [7.953771, 5.241725, 18.444568], [1.664236, 8.220338, 0.998647], [0.08133, 6.25032, 1.995111], [-0.024249, 9.229138, 2.904339], [1.95622, 7.204137, 4.108807], [0.392992, 5.262565, 13.337281], [0.802775, 8.218054, 12.135255], [8.586874, 6.223712, 11.217422], [2.283471, 9.232893, 10.211314], [0.70028, 7.226292, 9.205264], [8.580356, 5.252337, 8.227734], [2.26913, 8.220433, 7.233896], [0.700639, 6.249828, 6.220867], [0.779543, 9.238291, 5.302785]]}, "relaxed_by_dft_angstrom": {"symbols": ["Mo", "Mo", "Mo", "Mo", "Mo", "Mo", "Mo", "Mo", "Mo", "Mo", "Mo", "Mo", "Mo", "Mo", "Mo", "Mo", "Mo", "Mo", "Mo", "Mo", "Mo", "Mo", "Mo", "Mo", "Mo", "Mo", "Mo", "Mo", "Mo", "Mo", "Mo", "Mo", "Mo", "Mo", "Mo", "Mo", "Mo", "Mo", "Mo", "Mo", "Mo", "Mo", "Mo", "Mo", "Mo", "Mo", "Mo", "Mo", "Mo", "Mo", "Mo", "Mo", "Mo", "Mo", "Mo", "Mo", "Mo", "Mo", "Mo", "Mo", "Mo", "Co", "Mo", "Mo", "Mo", "Mo", "Mo", "Mo", "Mo", "Mo", "Mo", "Mo", "Mo", "Mo", "Mo", "Mo", "Mo", "Mo", "Mo", "Mo", "Mo", "Mo", "Mo", "Mo", "Mo", "Mo", "Mo", "Mo", "Mo", "Mo", "Mo", "Mo", "Mo", "Mo", "Mo", "Mo", "Mo", "Mo", "Mo", "Mo", "Mo", "Mo", "Mo", "Mo", "Mo", "Mo", "Mo", "Mo"], "cell": [[9.4533, 0.0, 0.0], [0.0, 9.964653, 0.0], [0.0, 0.0, 18.447028]], "positions": [[1.552314, 3.22911, 14.538643], [3.226453, 1.234246, 15.463744], [3.218825, 4.241275, 16.466029], [1.651033, 2.234068, 17.472995], [0.077889, 0.258421, 18.440838], [3.221246, 3.231075, 1.004555], [1.666882, 1.252509, 2.013559], [1.55099, 4.253005, 2.918512], [3.542866, 2.216984, 4.108988], [1.96744, 0.284925, 13.340485], [2.382701, 3.235604, 12.139829], [0.710665, 1.242234, 11.216488], [3.868071, 4.255455, 10.210348], [2.285328, 2.246942, 9.210739], [0.704399, 0.265423, 8.224793], [3.865222, 3.24856, 7.230831], [2.269046, 1.275364, 6.226553], [2.380839, 4.25608, 5.310293], [3.12959, 8.21493, 14.535311], [4.801356, 6.21474, 15.459651], [4.795999, 9.224872, 16.467976], [3.221318, 7.215174, 17.459357], [1.647892, 5.240043, 18.440279], [4.802884, 8.208567, 1.008706], [3.230424, 6.247531, 1.997779], [3.146993, 9.221671, 2.913802], [5.142265, 7.277035, 4.116402], [3.542442, 5.263669, 13.342338], [3.962976, 8.218578, 12.138931], [2.286302, 6.224463, 11.221976], [5.443329, 9.236359, 10.211061], [3.864195, 7.231966, 9.198828], [2.284608, 5.256043, 8.235949], [5.443786, 8.236874, 7.218374], [3.865349, 6.259554, 6.197267], [3.939205, 9.254717, 5.304927], [4.703655, 3.227481, 14.539276], [6.375752, 1.228856, 15.477203], [6.367268, 4.242089, 16.465076], [4.800613, 2.225389, 17.486929], [3.235005, 0.255062, 18.455012], [6.36501, 3.229892, 1.008783], [4.856156, 1.208053, 2.064173], [4.701067, 4.261853, 2.922202], [6.681153, 2.204381, 4.090515], [5.119955, 0.286443, 13.34028], [5.535623, 3.238722, 12.141183], [3.862381, 1.241198, 11.220138], [7.019483, 4.255459, 10.208159], [5.439619, 2.248974, 9.212223], [3.857356, 0.270908, 8.234699], [7.016042, 3.24763, 7.228921], [5.420231, 1.279873, 6.233946], [5.531064, 4.256905, 5.307681], [6.276272, 8.215107, 14.534069], [7.949892, 6.213991, 15.457683], [7.94743, 9.226858, 16.459901], [6.372901, 7.217807, 17.469008], [4.799386, 5.235737, 18.443997], [7.957736, 8.208458, 0.981894], [6.378677, 6.269433, 2.015067], [6.415057, 9.196785, 2.79853], [8.259312, 7.201013, 4.115131], [6.695975, 5.264441, 13.334739], [7.109815, 8.219468, 12.137536], [5.437571, 6.224648, 11.216795], [8.593759, 9.231499, 10.202964], [7.013081, 7.232632, 9.198586], [5.435993, 5.257563, 8.227911], [8.575384, 8.235856, 7.197466], [7.001258, 6.26179, 6.210259], [7.047561, 9.272523, 5.221316], [7.84896, 3.227181, 14.534548], [0.075388, 1.234867, 15.457806], [0.065883, 4.241172, 16.460447], [7.950518, 2.233386, 17.472356], [6.379348, 0.243169, 18.479784], [0.073371, 3.233388, 0.997368], [7.964119, 1.251305, 2.010759], [7.85331, 4.243643, 2.915533], [0.383399, 2.220653, 4.109049], [8.269804, 0.287517, 13.338038], [8.685749, 3.235588, 12.14105], [7.014242, 1.241932, 11.2144], [0.716536, 4.253627, 10.210561], [8.588716, 2.244147, 9.2061], [7.012108, 0.268639, 8.217172], [0.71148, 3.242337, 7.229844], [8.559274, 1.260355, 6.203971], [8.680046, 4.253478, 5.300346], [-0.029635, 8.215091, 14.530384], [1.651722, 6.215004, 15.451146], [1.646508, 9.226171, 16.461407], [0.076532, 7.217554, 17.457408], [7.947122, 5.237095, 18.443918], [1.654417, 8.213744, 0.995058], [0.072784, 6.243914, 1.995483], [-0.027531, 9.218276, 2.903991], [1.961538, 7.19215, 4.113844], [0.393699, 5.263921, 13.334141], [0.807485, 8.219481, 12.135496], [8.588745, 6.22465, 11.216053], [2.2898, 9.233523, 10.212686], [0.709522, 7.229679, 9.204194], [8.586189, 5.25439, 8.22885], [2.283683, 8.2263, 7.224897], [0.707649, 6.255349, 6.221962], [0.803663, 9.24329, 5.295691]]}}, {"cell": "Σ5(310) tilt boundary with one Co", "site": "interstitial, 9 neighbours at 2.28–2.86 Å and the next at 3.75", "energy_from_the_grain_eV": -0.366, "dft_version": "0.2.0", "k_mesh": [4, 3, 2], "energy_eV": -541609.7855423135, "stress_GPa": [[1.8979, -0.0, 0.6068], [-0.0, 1.1517, -0.0], [0.6068, -0.0, -1.5148]], "total_site_moment_bohr_magnetons": 0.0, "start_made_by": "relaxation in the learned potential PET-OMat", "start_angstrom": {"symbols": ["Mo", "Mo", "Mo", "Mo", "Mo", "Mo", "Mo", "Mo", "Mo", "Mo", "Mo", "Mo", "Mo", "Mo", "Mo", "Mo", "Mo", "Mo", "Mo", "Mo", "Mo", "Mo", "Mo", "Mo", "Mo", "Mo", "Mo", "Mo", "Mo", "Mo", "Mo", "Mo", "Mo", "Mo", "Mo", "Mo", "Mo", "Mo", "Mo", "Mo", "Mo", "Mo", "Mo", "Mo", "Mo", "Mo", "Mo", "Mo", "Mo", "Mo", "Mo", "Mo", "Mo", "Mo", "Mo", "Mo", "Mo", "Mo", "Mo", "Mo", "Mo", "Mo", "Mo", "Mo", "Mo", "Mo", "Mo", "Mo", "Mo", "Mo", "Mo", "Mo", "Mo", "Mo", "Mo", "Mo", "Mo", "Mo", "Mo", "Mo", "Mo", "Mo", "Mo", "Mo", "Mo", "Mo", "Mo", "Mo", "Mo", "Mo", "Mo", "Mo", "Mo", "Mo", "Mo", "Mo", "Mo", "Mo", "Mo", "Mo", "Mo", "Mo", "Mo", "Mo", "Mo", "Mo", "Mo", "Mo", "Co"], "cell": [[9.4533, 0.0, 0.0], [0.0, 9.964653, 0.0], [0.0, 0.0, 18.447028]], "positions": [[1.56641, 3.238546, 14.53105], [3.240934, 1.244754, 15.436179], [3.237752, 4.255621, 16.45065], [1.676567, 2.248268, 17.448313], [0.114804, 0.271897, 18.406068], [3.243466, 3.252891, 0.976777], [1.695642, 1.267826, 1.990199], [1.568939, 4.259751, 2.912384], [3.515418, 2.225685, 4.125447], [1.967257, 0.286053, 13.3362], [2.369472, 3.240635, 12.142309], [0.69491, 1.24541, 11.236958], [3.850141, 4.25332, 10.222218], [2.261234, 2.249218, 9.231657], [0.670914, 0.271897, 8.263303], [3.835615, 3.250651, 7.251335], [2.225019, 1.289006, 6.261039], [2.355767, 4.273563, 5.319022], [3.142474, 8.219118, 14.530088], [4.814985, 6.223469, 15.440707], [4.81634, 9.237582, 16.441836], [3.249051, 7.225353, 17.448711], [1.675069, 5.248055, 18.426577], [4.838145, 8.220959, 0.954464], [3.247213, 6.256547, 2.004978], [3.145256, 9.228278, 2.889462], [5.119509, 7.336349, 4.111171], [3.543397, 5.273841, 13.336125], [3.945818, 8.216538, 12.142996], [2.270397, 6.222547, 11.233642], [5.422677, 9.237582, 10.227534], [3.840334, 7.219153, 9.233993], [2.262619, 5.238324, 8.251868], [5.400872, 8.220959, 7.267878], [3.855665, 6.246151, 6.226814], [3.701469, 9.160028, 5.504071], [4.713673, 3.241837, 14.523839], [6.393037, 1.24656, 15.424818], [6.388875, 4.25332, 16.447152], [4.824543, 2.255587, 17.423419], [3.253045, 0.267732, 18.417255], [6.403402, 3.250651, 0.971007], [4.840232, 1.293704, 1.888262], [4.721733, 4.250037, 2.910541], [6.723599, 2.225685, 4.096896], [5.119509, 0.283755, 13.334685], [5.525345, 3.241837, 12.145531], [3.845981, 1.24656, 11.244552], [7.001264, 4.255621, 10.21872], [5.414475, 2.255587, 9.245952], [3.827121, 0.274203, 8.286367], [6.995551, 3.252891, 7.245564], [5.398785, 1.293704, 6.33408], [5.517286, 4.250037, 5.311802], [6.293201, 8.216538, 14.526375], [7.968621, 6.222547, 15.435728], [7.970421, 9.238876, 16.427075], [6.398685, 7.219153, 17.435378], [4.82289, 5.247113, 18.428042], [8.033321, 8.192143, 0.900679], [6.383353, 6.246151, 1.995528], [6.537549, 9.160028, 2.718272], [8.289078, 7.204607, 4.106569], [6.69562, 5.273841, 13.333245], [7.096545, 8.219118, 12.139282], [5.424033, 6.223469, 11.228663], [8.569951, 9.236134, 10.227478], [6.989967, 7.225353, 9.220659], [5.416128, 5.247113, 8.241329], [8.548349, 8.217257, 7.25822], [6.991804, 6.256547, 6.217363], [7.093763, 9.228278, 5.332881], [7.869547, 3.240635, 14.527062], [0.090808, 1.24541, 15.432412], [0.088534, 4.25398, 16.447854], [7.977785, 2.249218, 17.437714], [6.411898, 0.274203, 18.383004], [0.100833, 3.248002, 0.977446], [8.013999, 1.289006, 1.961303], [7.883252, 4.273563, 2.903321], [0.392859, 2.212264, 4.111171], [8.271761, 0.286053, 13.333171], [8.672609, 3.238546, 12.138321], [6.998084, 1.244754, 11.23319], [0.697182, 4.25398, 10.221515], [8.562452, 2.248268, 9.221057], [6.985974, 0.267732, 8.252116], [0.684884, 3.248002, 7.244896], [8.543376, 1.267826, 6.232143], [8.670079, 4.259751, 5.309959], [-0.005181, 8.217797, 14.531147], [1.668116, 6.221772, 15.437621], [1.669065, 9.236134, 16.441892], [0.105521, 7.220817, 17.442475], [7.9764, 5.238324, 18.417503], [1.690668, 8.217257, 0.964122], [0.099999, 6.243293, 1.989141], [0.043296, 9.235818, 2.892574], [1.94994, 7.204607, 4.115773], [0.392859, 5.269417, 13.334685], [0.7909, 8.217797, 12.138224], [8.570901, 6.221772, 11.231749], [2.268596, 9.238876, 10.242295], [0.680198, 7.220817, 9.226895], [8.563949, 5.248055, 8.242794], [2.205695, 8.192143, 7.321663], [0.685719, 6.243293, 6.233201], [0.742423, 9.235818, 5.329769], [5.119509, 0.26232, 4.111171]]}, "relaxed_by_dft_angstrom": {"symbols": ["Mo", "Mo", "Mo", "Mo", "Mo", "Mo", "Mo", "Mo", "Mo", "Mo", "Mo", "Mo", "Mo", "Mo", "Mo", "Mo", "Mo", "Mo", "Mo", "Mo", "Mo", "Mo", "Mo", "Mo", "Mo", "Mo", "Mo", "Mo", "Mo", "Mo", "Mo", "Mo", "Mo", "Mo", "Mo", "Mo", "Mo", "Mo", "Mo", "Mo", "Mo", "Mo", "Mo", "Mo", "Mo", "Mo", "Mo", "Mo", "Mo", "Mo", "Mo", "Mo", "Mo", "Mo", "Mo", "Mo", "Mo", "Mo", "Mo", "Mo", "Mo", "Mo", "Mo", "Mo", "Mo", "Mo", "Mo", "Mo", "Mo", "Mo", "Mo", "Mo", "Mo", "Mo", "Mo", "Mo", "Mo", "Mo", "Mo", "Mo", "Mo", "Mo", "Mo", "Mo", "Mo", "Mo", "Mo", "Mo", "Mo", "Mo", "Mo", "Mo", "Mo", "Mo", "Mo", "Mo", "Mo", "Mo", "Mo", "Mo", "Mo", "Mo", "Mo", "Mo", "Mo", "Mo", "Mo", "Mo", "Co"], "cell": [[9.4533, 0.0, 0.0], [0.0, 9.964653, 0.0], [0.0, 0.0, 18.447028]], "positions": [[1.564123, 3.242025, 14.528974], [3.242718, 1.243928, 15.430395], [3.233818, 4.254445, 16.453199], [1.673088, 2.247275, 17.444153], [0.110899, 0.270532, 18.400517], [3.240392, 3.251577, 0.978247], [1.692782, 1.267364, 1.981302], [1.572403, 4.252157, 2.918063], [3.521464, 2.223712, 4.129792], [1.967366, 0.28663, 13.33511], [2.371956, 3.243693, 12.146381], [0.693609, 1.248664, 11.238687], [3.852829, 4.252881, 10.223435], [2.263685, 2.246889, 9.235885], [0.674819, 0.270532, 8.268854], [3.840567, 3.246781, 7.250108], [2.228675, 1.290108, 6.266711], [2.356001, 4.272124, 5.324116], [3.140214, 8.216853, 14.530293], [4.817167, 6.221179, 15.443154], [4.811451, 9.235658, 16.434874], [3.246131, 7.223171, 17.450752], [1.672778, 5.242376, 18.428671], [4.831255, 8.218579, 0.956601], [3.248617, 6.257592, 2.011818], [3.142375, 9.24856, 2.899088], [5.119509, 7.364371, 4.111171], [3.544205, 5.278423, 13.335793], [3.947938, 8.212756, 12.144821], [2.269013, 6.221792, 11.233402], [5.427567, 9.235658, 10.234496], [3.843855, 7.215573, 9.228878], [2.265908, 5.237374, 8.254218], [5.407763, 8.218579, 7.265742], [3.860779, 6.238881, 6.214384], [3.684525, 9.163532, 5.525588], [4.710389, 3.246652, 14.520404], [6.394741, 1.247155, 15.418156], [6.386189, 4.252881, 16.445935], [4.822502, 2.252216, 17.417433], [3.251588, 0.266451, 18.409266], [6.398451, 3.246781, 0.972234], [4.832836, 1.292952, 1.875242], [4.720265, 4.246789, 2.914931], [6.717554, 2.223712, 4.092551], [5.119509, 0.280401, 13.334685], [5.528628, 3.246652, 12.148967], [3.844277, 1.247155, 11.251215], [7.0052, 4.254445, 10.216171], [5.416516, 2.252216, 9.251937], [3.833076, 0.269657, 8.298484], [6.998625, 3.251577, 7.244096], [5.406181, 1.292952, 6.3471], [5.518753, 4.246789, 5.307411], [6.29108, 8.212756, 14.524549], [7.970005, 6.221792, 15.435968], [7.966879, 9.237566, 16.418449], [6.395163, 7.215573, 17.440493], [4.821683, 5.246875, 18.431739], [8.021999, 8.192621, 0.896941], [6.378238, 6.238881, 2.007958], [6.554493, 9.163532, 2.696754], [8.290447, 7.212261, 4.107709], [6.694813, 5.278423, 13.333577], [7.098804, 8.216853, 12.139077], [5.421851, 6.221179, 11.226216], [8.575634, 9.234443, 10.231645], [6.992887, 7.223171, 9.218619], [5.417335, 5.246875, 8.237631], [8.550307, 8.216266, 7.255118], [6.990401, 6.257592, 6.210525], [7.096643, 9.24856, 5.323254], [7.867062, 3.243693, 14.522989], [0.092109, 1.248664, 15.430683], [0.084741, 4.25368, 16.447937], [7.975333, 2.246889, 17.433485], [6.405942, 0.269657, 18.370886], [0.096672, 3.247973, 0.978956], [8.010343, 1.290108, 1.955631], [7.883016, 4.272124, 2.898226], [0.392859, 2.209527, 4.111171], [8.271652, 0.28663, 13.33426], [8.674895, 3.242025, 12.140396], [6.9963, 1.243928, 11.238975], [0.700977, 4.25368, 10.221433], [8.56593, 2.247275, 9.225217], [6.98743, 0.266451, 8.260105], [0.689046, 3.247973, 7.243387], [8.546236, 1.267364, 6.24104], [8.666615, 4.252157, 5.304279], [-0.006836, 8.220594, 14.530914], [1.670634, 6.219948, 15.439105], [1.663384, 9.234443, 16.437725], [0.10436, 7.221303, 17.443569], [7.97311, 5.237374, 18.415152], [1.688711, 8.216266, 0.967224], [0.099871, 6.247134, 1.990115], [0.045714, 9.239351, 2.89414], [1.948571, 7.212261, 4.114634], [0.392859, 5.273627, 13.334685], [0.792554, 8.220594, 12.138457], [8.568384, 6.219948, 11.230265], [2.272138, 9.237566, 10.250921], [0.681358, 7.221303, 9.225802], [8.56624, 5.242376, 8.240699], [2.217019, 8.192621, 7.325401], [0.685847, 6.247134, 6.232227], [0.740004, 9.239351, 5.328202], [5.119509, 0.258853, 4.111171]]}}, {"cell": "Σ5(310) tilt boundary with one Co", "site": "in place of one Mo, 0.1 Å from site 3, 13 neighbours at 2.62–3.14 Å and the next at 4.07, +1.8 µB", "energy_from_the_grain_eV": -0.227, "dft_version": "0.2.0", "k_mesh": [4, 3, 2], "energy_eV": -536642.101614808, "stress_GPa": [[3.9719, -0.0826, -0.0491], [-0.0826, 2.5901, 0.1853], [-0.0491, 0.1853, 0.929]], "total_site_moment_bohr_magnetons": 2.08, "start_made_by": "relaxation in the learned potential PET-OMat", "start_angstrom": {"symbols": ["Mo", "Mo", "Mo", "Mo", "Mo", "Mo", "Mo", "Mo", "Mo", "Mo", "Mo", "Mo", "Mo", "Mo", "Mo", "Mo", "Mo", "Mo", "Mo", "Mo", "Mo", "Mo", "Mo", "Mo", "Mo", "Mo", "Mo", "Mo", "Mo", "Mo", "Mo", "Mo", "Mo", "Mo", "Mo", "Mo", "Mo", "Mo", "Mo", "Mo", "Mo", "Mo", "Co", "Mo", "Mo", "Mo", "Mo", "Mo", "Mo", "Mo", "Mo", "Mo", "Mo", "Mo", "Mo", "Mo", "Mo", "Mo", "Mo", "Mo", "Mo", "Mo", "Mo", "Mo", "Mo", "Mo", "Mo", "Mo", "Mo", "Mo", "Mo", "Mo", "Mo", "Mo", "Mo", "Mo", "Mo", "Mo", "Mo", "Mo", "Mo", "Mo", "Mo", "Mo", "Mo", "Mo", "Mo", "Mo", "Mo", "Mo", "Mo", "Mo", "Mo", "Mo", "Mo", "Mo", "Mo", "Mo", "Mo", "Mo", "Mo", "Mo", "Mo", "Mo", "Mo", "Mo", "Mo", "Mo"], "cell": [[9.4533, 0.0, 0.0], [0.0, 9.964653, 0.0], [0.0, 0.0, 18.447028]], "positions": [[1.548717, 3.239428, 14.534021], [3.213898, 1.246105, 15.462682], [3.212294, 4.261439, 16.463302], [1.640287, 2.253011, 17.461471], [0.0646, 0.274198, 18.444418], [3.199947, 3.264807, 0.981567], [1.671015, 1.282954, 1.98729], [1.549617, 4.252085, 2.906464], [3.584224, 2.11146, 4.093336], [1.970606, 0.284935, 13.338151], [2.391657, 3.228505, 12.139276], [0.720645, 1.232449, 11.218351], [3.878951, 4.237514, 10.209148], [2.299888, 2.229854, 9.205478], [0.722391, 0.25172, 8.233289], [3.883276, 3.220576, 7.220395], [2.301183, 1.249175, 6.214275], [2.421682, 4.211553, 5.278738], [3.125793, 8.224928, 14.540881], [4.789441, 6.22908, 15.456868], [4.786437, 9.244088, 16.467665], [3.215576, 7.239336, 17.474596], [1.633052, 5.266616, 18.437164], [4.776623, 8.260573, 1.002685], [3.229425, 6.254449, 2.016352], [3.115123, 9.278468, 2.929945], [5.117337, 7.205573, 4.1036], [3.545209, 5.265008, 13.338138], [3.968303, 8.210553, 12.14339], [2.29708, 6.212688, 11.217197], [5.453271, 9.221918, 10.214377], [3.874989, 7.21175, 9.212097], [2.302278, 5.22703, 8.22596], [5.453151, 8.205042, 7.236315], [3.876206, 6.228464, 6.225377], [3.949262, 9.19999, 5.319766], [4.700003, 3.237541, 14.543655], [6.362947, 1.245892, 15.460147], [6.361515, 4.259152, 16.46437], [4.790512, 2.245146, 17.491943], [3.218272, 0.27558, 18.450977], [6.364898, 3.248895, 0.983805], [4.790887, 1.35643, 1.881843], [4.701754, 4.184776, 2.89333], [6.702165, 2.228049, 4.129477], [5.120606, 0.286754, 13.339365], [5.541792, 3.229113, 12.142078], [3.87184, 1.23196, 11.218555], [7.029561, 4.238678, 10.210579], [5.451641, 2.230534, 9.204628], [3.874946, 0.249071, 8.232142], [7.032463, 3.22755, 7.224414], [5.444127, 1.245714, 6.207227], [5.547399, 4.248075, 5.293015], [6.27389, 8.223824, 14.539446], [7.939837, 6.229978, 15.454009], [7.940864, 9.237746, 16.462538], [6.364033, 7.236611, 17.471607], [4.788308, 5.262242, 18.445651], [7.921061, 8.241816, 1.011779], [6.365183, 6.26864, 2.012973], [6.178368, 9.319738, 2.93583], [8.262913, 7.204639, 4.104084], [6.694702, 5.267288, 13.337846], [7.119163, 8.211387, 12.142936], [5.447706, 6.213977, 11.218165], [8.603971, 9.222865, 10.21154], [7.027106, 7.21328, 9.210821], [5.452957, 5.229976, 8.231676], [8.599983, 8.20744, 7.228292], [7.028202, 6.237375, 6.223289], [7.100374, 9.221873, 5.288435], [7.847074, 3.240354, 14.534753], [0.062346, 1.246913, 15.457324], [0.060124, 4.259906, 16.462715], [7.937807, 2.252545, 17.463989], [6.373647, 0.262867, 18.435768], [0.056539, 3.246764, 0.989782], [7.907156, 1.278761, 1.989547], [7.84495, 4.253817, 2.904671], [0.402091, 2.21279, 4.106271], [8.270946, 0.285382, 13.337784], [8.693574, 3.22851, 12.139122], [7.022296, 1.232923, 11.218093], [0.727255, 4.238409, 10.208745], [8.602166, 2.232072, 9.204953], [7.025695, 0.251529, 8.229661], [0.732926, 3.225195, 7.22122], [8.597768, 1.252987, 6.21563], [8.704325, 4.246246, 5.296886], [-0.026278, 8.223954, 14.538443], [1.639543, 6.229822, 15.451136], [1.63249, 9.238784, 16.46278], [0.062192, 7.23789, 17.470595], [7.940959, 5.263983, 18.438922], [1.630773, 8.237409, 1.003246], [0.06807, 6.262004, 2.002604], [-0.04653, 9.261273, 2.918091], [1.965837, 7.199, 4.112277], [0.393023, 5.265864, 13.337737], [0.817405, 8.210071, 12.142461], [8.598651, 6.214247, 11.217395], [2.301778, 9.221837, 10.214148], [0.723538, 7.212758, 9.208772], [8.604258, 5.231418, 8.229379], [2.293853, 8.201389, 7.239714], [0.729784, 6.231177, 6.220547], [0.806337, 9.221039, 5.310475]]}, "relaxed_by_dft_angstrom": {"symbols": ["Mo", "Mo", "Mo", "Mo", "Mo", "Mo", "Mo", "Mo", "Mo", "Mo", "Mo", "Mo", "Mo", "Mo", "Mo", "Mo", "Mo", "Mo", "Mo", "Mo", "Mo", "Mo", "Mo", "Mo", "Mo", "Mo", "Mo", "Mo", "Mo", "Mo", "Mo", "Mo", "Mo", "Mo", "Mo", "Mo", "Mo", "Mo", "Mo", "Mo", "Mo", "Mo", "Co", "Mo", "Mo", "Mo", "Mo", "Mo", "Mo", "Mo", "Mo", "Mo", "Mo", "Mo", "Mo", "Mo", "Mo", "Mo", "Mo", "Mo", "Mo", "Mo", "Mo", "Mo", "Mo", "Mo", "Mo", "Mo", "Mo", "Mo", "Mo", "Mo", "Mo", "Mo", "Mo", "Mo", "Mo", "Mo", "Mo", "Mo", "Mo", "Mo", "Mo", "Mo", "Mo", "Mo", "Mo", "Mo", "Mo", "Mo", "Mo", "Mo", "Mo", "Mo", "Mo", "Mo", "Mo", "Mo", "Mo", "Mo", "Mo", "Mo", "Mo", "Mo", "Mo", "Mo", "Mo", "Mo"], "cell": [[9.4533, 0.0, 0.0], [0.0, 9.964653, 0.0], [0.0, 0.0, 18.447028]], "positions": [[1.546172, 3.243217, 14.532537], [3.213604, 1.247818, 15.457778], [3.209476, 4.260823, 16.460481], [1.636615, 2.255102, 17.458476], [0.0639, 0.276478, 18.441681], [3.200805, 3.259056, 0.987646], [1.666702, 1.283754, 1.985066], [1.547194, 4.250602, 2.914501], [3.573787, 2.125661, 4.10314], [1.967148, 0.283607, 13.337995], [2.393283, 3.228758, 12.140822], [0.719451, 1.232044, 11.217188], [3.880864, 4.237709, 10.209665], [2.302198, 2.2296, 9.206104], [0.724697, 0.251686, 8.234502], [3.885132, 3.221876, 7.221472], [2.297891, 1.248529, 6.215041], [2.414445, 4.206094, 5.281621], [3.12522, 8.223732, 14.539191], [4.790649, 6.229997, 15.455044], [4.784396, 9.24342, 16.462663], [3.212555, 7.238264, 17.473694], [1.633359, 5.26406, 18.438422], [4.774474, 8.260875, 0.999858], [3.227338, 6.253505, 2.01737], [3.117656, 9.281582, 2.933856], [5.120574, 7.214788, 4.093583], [3.541174, 5.267417, 13.337049], [3.969931, 8.211107, 12.143682], [2.29579, 6.210849, 11.214403], [5.454662, 9.222773, 10.214037], [3.87641, 7.211927, 9.209679], [2.303391, 5.228301, 8.223729], [5.454025, 8.206227, 7.236165], [3.873496, 6.230558, 6.216027], [3.951655, 9.202275, 5.318921], [4.697296, 3.237337, 14.542247], [6.363762, 1.248437, 15.453341], [6.358355, 4.259357, 16.459426], [4.790329, 2.246274, 17.484656], [3.217292, 0.278786, 18.450405], [6.351054, 3.248864, 0.988017], [4.805481, 1.30408, 1.917603], [4.702999, 4.203038, 2.901895], [6.697864, 2.221575, 4.116718], [5.117709, 0.283802, 13.336089], [5.543335, 3.231464, 12.142039], [3.870803, 1.231176, 11.216934], [7.030806, 4.23887, 10.211907], [5.453149, 2.231813, 9.205672], [3.876422, 0.250417, 8.231052], [7.033856, 3.229672, 7.226875], [5.445456, 1.248011, 6.210004], [5.546336, 4.249719, 5.301725], [6.272785, 8.225277, 14.537843], [7.940829, 6.231537, 15.456984], [7.938341, 9.239706, 16.460714], [6.361333, 7.234269, 17.469011], [4.785974, 5.265337, 18.446036], [7.925173, 8.237234, 1.006438], [6.368663, 6.268539, 2.007287], [6.205837, 9.303462, 2.938549], [8.25977, 7.200832, 4.106569], [6.691969, 5.270965, 13.335408], [7.121749, 8.21242, 12.144333], [5.446056, 6.214064, 11.21597], [8.604618, 9.223208, 10.213173], [7.028397, 7.215039, 9.211498], [5.453329, 5.232618, 8.231443], [8.602574, 8.207261, 7.231029], [7.025961, 6.237395, 6.226547], [7.102744, 9.221926, 5.294403], [7.846216, 3.243192, 14.533811], [0.064067, 1.248645, 15.455354], [0.056721, 4.261809, 16.461569], [7.936283, 2.253613, 17.461428], [6.37315, 0.268632, 18.429689], [0.053926, 3.246962, 0.988137], [7.919845, 1.279114, 1.990414], [7.845039, 4.252675, 2.910159], [0.400841, 2.206358, 4.10514], [8.268444, 0.284829, 13.336122], [8.694976, 3.230138, 12.140771], [7.021232, 1.233018, 11.217987], [0.72926, 4.238813, 10.210824], [8.604104, 2.233232, 9.207467], [7.028685, 0.253863, 8.23096], [0.735072, 3.226837, 7.223987], [8.597472, 1.25478, 6.220584], [8.710364, 4.239868, 5.293523], [-0.02824, 8.221552, 14.534369], [1.639916, 6.22996, 15.454987], [1.630854, 9.240979, 16.458752], [0.062411, 7.242807, 17.46819], [7.93809, 5.260741, 18.440005], [1.633103, 8.236044, 1.003601], [0.068931, 6.259842, 2.000116], [-0.043744, 9.250809, 2.919464], [1.961436, 7.202815, 4.114466], [0.389475, 5.272677, 13.337405], [0.819719, 8.208602, 12.144617], [8.596758, 6.213557, 11.214568], [2.302408, 9.221674, 10.214297], [0.725134, 7.213635, 9.209053], [8.605641, 5.233332, 8.228999], [2.297571, 8.202973, 7.237476], [0.727099, 6.233091, 6.220276], [0.802966, 9.219496, 5.310634]]}}, {"cell": "clean Σ5(210) tilt boundary", "k_mesh": [4, 5, 2], "energy_eV": -417259.3642981963, "stress_GPa": [[2.1112, -0.0, -0.0], [-0.0, 2.8849, 0.6803], [-0.0, 0.6803, 0.0646]], "total_site_moment_bohr_magnetons": 0.0, "start_made_by": "relaxation in the learned potential PET-OMat", "start_angstrom": {"symbols": ["Mo", "Mo", "Mo", "Mo", "Mo", "Mo", "Mo", "Mo", "Mo", "Mo", "Mo", "Mo", "Mo", "Mo", "Mo", "Mo", "Mo", "Mo", "Mo", "Mo", "Mo", "Mo", "Mo", "Mo", "Mo", "Mo", "Mo", "Mo", "Mo", "Mo", "Mo", "Mo", "Mo", "Mo", "Mo", "Mo", "Mo", "Mo", "Mo", "Mo", "Mo", "Mo", "Mo", "Mo", "Mo", "Mo", "Mo", "Mo", "Mo", "Mo", "Mo", "Mo", "Mo", "Mo", "Mo", "Mo", "Mo", "Mo", "Mo", "Mo", "Mo", "Mo", "Mo", "Mo", "Mo", "Mo", "Mo", "Mo", "Mo", "Mo", "Mo", "Mo", "Mo", "Mo", "Mo", "Mo", "Mo", "Mo", "Mo", "Mo", "Mo", "Mo", "Mo", "Mo"], "cell": [[9.4533, 0.0, 0.0], [0.0, 7.046074, -0.0], [0.0, -3.053299, 20.233088]], "positions": [[2.997783, 3.640136, 15.778866], [1.420515, 1.489416, 16.31053], [2.972782, -0.55738, 17.06934], [1.408091, 4.330616, 17.81642], [2.986838, 2.212335, 18.487894], [1.411616, 0.116367, 19.184777], [2.984653, -1.9943, 19.892651], [1.409103, 5.977842, 0.371061], [2.987166, 3.867176, 1.078935], [1.411288, 1.771207, 1.775817], [2.983641, -0.347074, 2.447291], [1.397232, 4.540922, 3.194372], [2.996065, 2.494126, 3.953182], [1.422233, 0.343406, 4.484846], [1.345103, -1.209489, 15.034734], [1.476311, 3.193314, 13.77445], [9.368434, 0.974636, 13.608447], [1.586668, -1.137845, 12.573951], [9.403434, 3.758377, 11.776877], [1.529087, 1.619054, 11.233586], [9.423526, -0.430827, 10.546249], [1.545776, 4.414369, 9.717463], [9.406837, 2.364488, 9.030125], [1.525684, 0.225165, 8.486834], [0.011118, 5.121387, 7.689761], [1.490684, 3.008906, 6.655264], [9.354061, 0.790228, 6.489261], [2.920653, 5.193031, 5.228978], [6.148883, 3.640136, 15.778866], [4.571615, 1.489416, 16.31053], [6.123882, -0.55738, 17.06934], [4.559191, 4.330616, 17.81642], [6.137938, 2.212335, 18.487894], [4.562716, 0.116367, 19.184777], [6.135753, -1.9943, 19.892651], [4.560203, 5.977842, 0.371061], [6.138266, 3.867176, 1.078935], [4.562388, 1.771207, 1.775817], [6.134741, -0.347074, 2.447291], [4.548332, 4.540922, 3.194372], [6.147165, 2.494126, 3.953182], [4.573333, 0.343406, 4.484846], [4.496203, -1.209489, 15.034734], [4.627411, 3.193314, 13.77445], [3.066234, 0.974636, 13.608447], [4.737768, -1.137845, 12.573951], [3.101234, 3.758377, 11.776877], [4.680187, 1.619054, 11.233586], [3.121326, -0.430827, 10.546249], [4.696876, 4.414369, 9.717463], [3.104637, 2.364488, 9.030125], [4.676784, 0.225165, 8.486834], [3.162218, 5.121387, 7.689761], [4.641784, 3.008906, 6.655264], [3.051861, 0.790228, 6.489261], [6.071753, 5.193031, 5.228978], [9.299983, 3.640136, 15.778866], [7.722715, 1.489416, 16.31053], [9.274982, -0.55738, 17.06934], [7.710291, 4.330616, 17.81642], [9.289038, 2.212335, 18.487894], [7.713816, 0.116367, 19.184777], [9.286853, -1.9943, 19.892651], [7.711303, 5.977842, 0.371061], [9.289366, 3.867176, 1.078935], [7.713488, 1.771207, 1.775817], [9.285841, -0.347074, 2.447291], [7.699432, 4.540922, 3.194372], [9.298265, 2.494126, 3.953182], [7.724433, 0.343406, 4.484846], [7.647303, -1.209489, 15.034734], [7.778511, 3.193314, 13.77445], [6.217334, 0.974636, 13.608447], [7.888868, -1.137845, 12.573951], [6.252334, 3.758377, 11.776877], [7.831287, 1.619054, 11.233586], [6.272426, -0.430827, 10.546249], [7.847976, 4.414369, 9.717463], [6.255737, 2.364488, 9.030125], [7.827884, 0.225165, 8.486834], [6.313318, 5.121387, 7.689761], [7.792884, 3.008906, 6.655264], [6.202961, 0.790228, 6.489261], [9.222853, 5.193031, 5.228978]]}, "relaxed_by_dft_angstrom": {"symbols": ["Mo", "Mo", "Mo", "Mo", "Mo", "Mo", "Mo", "Mo", "Mo", "Mo", "Mo", "Mo", "Mo", "Mo", "Mo", "Mo", "Mo", "Mo", "Mo", "Mo", "Mo", "Mo", "Mo", "Mo", "Mo", "Mo", "Mo", "Mo", "Mo", "Mo", "Mo", "Mo", "Mo", "Mo", "Mo", "Mo", "Mo", "Mo", "Mo", "Mo", "Mo", "Mo", "Mo", "Mo", "Mo", "Mo", "Mo", "Mo", "Mo", "Mo", "Mo", "Mo", "Mo", "Mo", "Mo", "Mo", "Mo", "Mo", "Mo", "Mo", "Mo", "Mo", "Mo", "Mo", "Mo", "Mo", "Mo", "Mo", "Mo", "Mo", "Mo", "Mo", "Mo", "Mo", "Mo", "Mo", "Mo", "Mo", "Mo", "Mo", "Mo", "Mo", "Mo", "Mo"], "cell": [[9.4533, 0.0, 0.0], [0.0, 7.046074, 0.0], [0.0, -3.053299, 20.233088]], "positions": [[2.954539, 3.603822, 15.80185], [1.395892, 1.450351, 16.31299], [2.915157, -0.58458, 17.067866], [1.364966, 4.325785, 17.814678], [2.950247, 2.198098, 18.488725], [1.375812, 0.106427, 19.184645], [2.944017, -1.994581, 19.902513], [1.368467, 5.978123, 0.361198], [2.951362, 3.877115, 1.079066], [1.374697, 1.785444, 1.774987], [2.940516, -0.342243, 2.449033], [1.339607, 4.568123, 3.195846], [2.971442, 2.533191, 3.950722], [1.378989, 0.37972, 4.461862], [1.226199, -1.214053, 15.004457], [1.498674, 3.257589, 13.785637], [9.393061, 1.011698, 13.588055], [1.709827, -1.13447, 12.574357], [9.481789, 3.753177, 11.771745], [1.596245, 1.622353, 11.228971], [9.508416, -0.436899, 10.548384], [1.630666, 4.420441, 9.715327], [9.473995, 2.361189, 9.034741], [1.604039, 0.230365, 8.491966], [0.134277, 5.118012, 7.689355], [1.515311, 2.971844, 6.675657], [9.376424, 0.725953, 6.478075], [2.801749, 5.197595, 5.259254], [6.105639, 3.603822, 15.80185], [4.546992, 1.450351, 16.31299], [6.066257, -0.58458, 17.067866], [4.516066, 4.325785, 17.814678], [6.101347, 2.198098, 18.488725], [4.526912, 0.106427, 19.184645], [6.095117, -1.994581, 19.902513], [4.519567, 5.978123, 0.361198], [6.102462, 3.877115, 1.079066], [4.525797, 1.785444, 1.774987], [6.091616, -0.342243, 2.449033], [4.490707, 4.568123, 3.195846], [6.122542, 2.533191, 3.950722], [4.530089, 0.37972, 4.461862], [4.377299, -1.214053, 15.004457], [4.649774, 3.257589, 13.785637], [3.090861, 1.011698, 13.588055], [4.860927, -1.13447, 12.574357], [3.179589, 3.753177, 11.771745], [4.747345, 1.622353, 11.228971], [3.206216, -0.436899, 10.548384], [4.781766, 4.420441, 9.715327], [3.171795, 2.361189, 9.034741], [4.755139, 0.230365, 8.491966], [3.285377, 5.118012, 7.689355], [4.666411, 2.971844, 6.675657], [3.074224, 0.725953, 6.478075], [5.952849, 5.197595, 5.259254], [9.256739, 3.603822, 15.80185], [7.698092, 1.450351, 16.31299], [9.217357, -0.58458, 17.067866], [7.667166, 4.325785, 17.814678], [9.252447, 2.198098, 18.488725], [7.678012, 0.106427, 19.184645], [9.246217, -1.994581, 19.902513], [7.670667, 5.978123, 0.361198], [9.253562, 3.877115, 1.079066], [7.676897, 1.785444, 1.774987], [9.242716, -0.342243, 2.449033], [7.641807, 4.568123, 3.195846], [9.273642, 2.533191, 3.950722], [7.681189, 0.37972, 4.461862], [7.528399, -1.214053, 15.004457], [7.800874, 3.257589, 13.785637], [6.241961, 1.011698, 13.588055], [8.012027, -1.13447, 12.574357], [6.330689, 3.753177, 11.771745], [7.898445, 1.622353, 11.228971], [6.357316, -0.436899, 10.548384], [7.932866, 4.420441, 9.715327], [6.322895, 2.361189, 9.034741], [7.906239, 0.230365, 8.491966], [6.436477, 5.118012, 7.689355], [7.817511, 2.971844, 6.675657], [6.225324, 0.725953, 6.478075], [9.103949, 5.197595, 5.259254]]}}, {"cell": "Σ5(210) tilt boundary with one Co", "site": "in place of one Mo, 0.2 Å from site 1, 12 neighbours at 2.44–3.20 Å and the next at 4.18, +1.2 µB", "energy_from_the_grain_eV": -1.295, "dft_version": "0.2.0", "k_mesh": [4, 5, 2], "energy_eV": -417423.795032276, "stress_GPa": [[2.8989, 0.0793, -0.272], [0.0793, 3.6086, 0.2526], [-0.272, 0.2526, 1.8118]], "total_site_moment_bohr_magnetons": 1.03, "start_made_by": "relaxation in the learned potential PET-OMat", "start_angstrom": {"symbols": ["Mo", "Mo", "Mo", "Mo", "Mo", "Mo", "Mo", "Mo", "Mo", "Mo", "Mo", "Mo", "Mo", "Mo", "Mo", "Mo", "Mo", "Mo", "Mo", "Mo", "Mo", "Mo", "Mo", "Mo", "Mo", "Mo", "Co", "Mo", "Mo", "Mo", "Mo", "Mo", "Mo", "Mo", "Mo", "Mo", "Mo", "Mo", "Mo", "Mo", "Mo", "Mo", "Mo", "Mo", "Mo", "Mo", "Mo", "Mo", "Mo", "Mo", "Mo", "Mo", "Mo", "Mo", "Mo", "Mo", "Mo", "Mo", "Mo", "Mo", "Mo", "Mo", "Mo", "Mo", "Mo", "Mo", "Mo", "Mo", "Mo", "Mo", "Mo", "Mo", "Mo", "Mo", "Mo", "Mo", "Mo", "Mo", "Mo", "Mo", "Mo", "Mo", "Mo", "Mo"], "cell": [[9.4533, 0.0, 0.0], [0.0, 7.046074, 0.0], [0.0, -3.053299, 20.233088]], "positions": [[2.944698, 3.573261, 15.819424], [1.384154, 1.417633, 16.321295], [2.886204, -0.624172, 17.089814], [1.340781, 4.290918, 17.83586], [2.924594, 2.159883, 18.507132], [1.347955, 0.068146, 19.210856], [2.911935, -2.035583, 19.930194], [1.333532, 5.937282, 0.395953], [2.914697, 3.837772, 1.102329], [1.336927, 1.737618, 1.822621], [2.897669, -0.384429, 2.480601], [1.28832, 4.530197, 3.244418], [2.919007, 2.483741, 3.963467], [1.319992, 0.339507, 4.567918], [1.176954, -1.21626, 14.995628], [1.52239, 3.28012, 13.783315], [9.428332, 1.033273, 13.548986], [1.77358, -1.101701, 12.569013], [9.534068, 3.778452, 11.747586], [1.646678, 1.657407, 11.199939], [9.568159, -0.387091, 10.510648], [1.69557, 4.463884, 9.699015], [9.523493, 2.401605, 8.930817], [1.644187, 0.297133, 8.452439], [0.247505, 5.219947, 7.704954], [1.504006, 3.047847, 6.650522], [9.384884, 0.844909, 6.482401], [2.721405, 5.195142, 5.283174], [6.099323, 3.574291, 15.819587], [4.536103, 1.417918, 16.318906], [6.040193, -0.623729, 17.08681], [4.493329, 4.291295, 17.831771], [6.077564, 2.158977, 18.505377], [4.50096, 0.069756, 19.204889], [6.065727, -2.036946, 19.924597], [4.484615, 5.936504, 0.387146], [6.068927, 3.837253, 1.099942], [4.488827, 1.741502, 1.796217], [6.050809, -0.385937, 2.473244], [4.443669, 4.524612, 3.222311], [6.091402, 2.490376, 3.952627], [4.49745, 0.338951, 4.49217], [4.326315, -1.215792, 14.996895], [4.677982, 3.278659, 13.787548], [3.124532, 1.034567, 13.576173], [4.937855, -1.105793, 12.574186], [3.230431, 3.786668, 11.772781], [4.80361, 1.652478, 11.224375], [3.271907, -0.403865, 10.544234], [4.854707, 4.455703, 9.715488], [3.220087, 2.40302, 9.033688], [4.808063, 0.270076, 8.486988], [3.382053, 5.183646, 7.70712], [4.678794, 3.038115, 6.709361], [3.087332, 0.81487, 6.485978], [5.873164, 5.205286, 5.284388], [9.248458, 3.573021, 15.821447], [7.687966, 1.417572, 16.321875], [9.189273, -0.624775, 17.088957], [7.645481, 4.29165, 17.83506], [9.227698, 2.157078, 18.512649], [7.653017, 0.067807, 19.209839], [9.216874, -2.036953, 19.933291], [7.640104, 5.937465, 0.393648], [9.218493, 3.834624, 1.123932], [7.642953, 1.739437, 1.813839], [9.207008, -0.367913, 2.50862], [7.600253, 4.527467, 3.24874], [9.242229, 2.480664, 4.038229], [7.660607, 0.347871, 4.526301], [7.479177, -1.217049, 14.990114], [7.832846, 3.275827, 13.781748], [6.28098, 1.034124, 13.567383], [8.086743, -1.105782, 12.560394], [6.386212, 3.78134, 11.766177], [7.959517, 1.65573, 11.187717], [6.425232, -0.403727, 10.533465], [8.009038, 4.463946, 9.694523], [6.396151, 2.395796, 9.014612], [7.985488, 0.283977, 8.409885], [6.548472, 5.177931, 7.697695], [7.825206, 3.058993, 6.334965], [6.227576, 0.813567, 6.481238], [9.020763, 5.235859, 5.2963]]}, "relaxed_by_dft_angstrom": {"symbols": ["Mo", "Mo", "Mo", "Mo", "Mo", "Mo", "Mo", "Mo", "Mo", "Mo", "Mo", "Mo", "Mo", "Mo", "Mo", "Mo", "Mo", "Mo", "Mo", "Mo", "Mo", "Mo", "Mo", "Mo", "Mo", "Mo", "Co", "Mo", "Mo", "Mo", "Mo", "Mo", "Mo", "Mo", "Mo", "Mo", "Mo", "Mo", "Mo", "Mo", "Mo", "Mo", "Mo", "Mo", "Mo", "Mo", "Mo", "Mo", "Mo", "Mo", "Mo", "Mo", "Mo", "Mo", "Mo", "Mo", "Mo", "Mo", "Mo", "Mo", "Mo", "Mo", "Mo", "Mo", "Mo", "Mo", "Mo", "Mo", "Mo", "Mo", "Mo", "Mo", "Mo", "Mo", "Mo", "Mo", "Mo", "Mo", "Mo", "Mo", "Mo", "Mo", "Mo", "Mo"], "cell": [[9.4533, 0.0, 0.0], [0.0, 7.046074, 0.0], [0.0, -3.053299, 20.233088]], "positions": [[2.953022, 3.556387, 15.827398], [1.388357, 1.400876, 16.319038], [2.88948, -0.63539, 17.088956], [1.34491, 4.275486, 17.841134], [2.927079, 2.143959, 18.512559], [1.350065, 0.051656, 19.211097], [2.912434, -2.053177, 19.928235], [1.338184, 5.918642, 0.402959], [2.914828, 3.818241, 1.103808], [1.338336, 1.709845, 1.823814], [2.902302, -0.400401, 2.487383], [1.307312, 4.496833, 3.257504], [2.913819, 2.449885, 3.952041], [1.334107, 0.300077, 4.595075], [1.186771, -1.241508, 14.992838], [1.536019, 3.267551, 13.785226], [9.421188, 1.039372, 13.530621], [1.730779, -1.076958, 12.557443], [9.528106, 3.813863, 11.752772], [1.643244, 1.68489, 11.193253], [9.550245, -0.360185, 10.502165], [1.687597, 4.486749, 9.697939], [9.51657, 2.435051, 8.942957], [1.6339, 0.323929, 8.431646], [0.217931, 5.250622, 7.692322], [1.505543, 3.060294, 6.594222], [9.391364, 0.957679, 6.489574], [2.776403, 5.185859, 5.276753], [6.10876, 3.557363, 15.828032], [4.540319, 1.402581, 16.319865], [6.044535, -0.635653, 17.085123], [4.497755, 4.277502, 17.838266], [6.078815, 2.142939, 18.511733], [4.502162, 0.053825, 19.204932], [6.065995, -2.05369, 19.92582], [4.489342, 5.916645, 0.392623], [6.068482, 3.818528, 1.102872], [4.491368, 1.71954, 1.795303], [6.062557, -0.399945, 2.484612], [4.463672, 4.494855, 3.229213], [6.090841, 2.457279, 3.951393], [4.502379, 0.304036, 4.495908], [4.347403, -1.245817, 14.996582], [4.69308, 3.265336, 13.790654], [3.118721, 1.032243, 13.558822], [4.896538, -1.084241, 12.569702], [3.2248, 3.824637, 11.785261], [4.800385, 1.682017, 11.224747], [3.249551, -0.369685, 10.538968], [4.842287, 4.482003, 9.720103], [3.212284, 2.44234, 9.036898], [4.793013, 0.302732, 8.498335], [3.354728, 5.220203, 7.71173], [4.681513, 3.107225, 6.701167], [3.095067, 0.883997, 6.486901], [5.920536, 5.188292, 5.267418], [9.256666, 3.556813, 15.827904], [7.69338, 1.400807, 16.322845], [9.193348, -0.637006, 17.089436], [7.650134, 4.276335, 17.841946], [9.228965, 2.141044, 18.519011], [7.654838, 0.051079, 19.213237], [9.217956, -2.053368, 19.932296], [7.644989, 5.919227, 0.402239], [9.219221, 3.814319, 1.129018], [7.64382, 1.713995, 1.817977], [9.215018, -0.387254, 2.514584], [7.618998, 4.498685, 3.251712], [9.239047, 2.439842, 4.028619], [7.670353, 0.315427, 4.563049], [7.499256, -1.242877, 14.989492], [7.848028, 3.261392, 13.78576], [6.275248, 1.033473, 13.549209], [8.044205, -1.084504, 12.544475], [6.382099, 3.818325, 11.777005], [7.954128, 1.683034, 11.179855], [6.409211, -0.371118, 10.52303], [7.995403, 4.486155, 9.681635], [6.384526, 2.42992, 9.017226], [7.970028, 0.313784, 8.39035], [6.515736, 5.213054, 7.686592], [7.813326, 3.048351, 6.357174], [6.194383, 0.859461, 6.493137], [9.072128, 5.228844, 5.285229]]}}, {"cell": "Σ5(210) tilt boundary with one Co", "site": "interstitial, 10 neighbours at 2.36–2.93 Å and the next at 3.94", "energy_from_the_grain_eV": -1.276, "dft_version": "0.2.0", "k_mesh": [4, 5, 2], "energy_eV": -422391.33853234485, "stress_GPa": [[0.0643, -0.0841, 0.9506], [-0.0841, 1.8623, 0.5949], [0.9506, 0.5949, -2.2821]], "total_site_moment_bohr_magnetons": 0.01, "start_made_by": "relaxation in the learned potential PET-OMat", "start_angstrom": {"symbols": ["Mo", "Mo", "Mo", "Mo", "Mo", "Mo", "Mo", "Mo", "Mo", "Mo", "Mo", "Mo", "Mo", "Mo", "Mo", "Mo", "Mo", "Mo", "Mo", "Mo", "Mo", "Mo", "Mo", "Mo", "Mo", "Mo", "Mo", "Mo", "Mo", "Mo", "Mo", "Mo", "Mo", "Mo", "Mo", "Mo", "Mo", "Mo", "Mo", "Mo", "Mo", "Mo", "Mo", "Mo", "Mo", "Mo", "Mo", "Mo", "Mo", "Mo", "Mo", "Mo", "Mo", "Mo", "Mo", "Mo", "Mo", "Mo", "Mo", "Mo", "Mo", "Mo", "Mo", "Mo", "Mo", "Mo", "Mo", "Mo", "Mo", "Mo", "Mo", "Mo", "Mo", "Mo", "Mo", "Mo", "Mo", "Mo", "Mo", "Mo", "Mo", "Mo", "Mo", "Mo", "Co"], "cell": [[9.4533, 0.0, 0.0], [0.0, 7.046074, 0.0], [0.0, -3.053299, 20.233088]], "positions": [[2.98915, 3.696797, 15.79193], [1.431445, 1.539471, 16.333295], [2.974769, -0.488591, 17.055324], [1.409583, 4.428432, 17.798325], [2.995829, 2.306644, 18.473788], [1.414109, 0.210564, 19.160453], [2.99177, -1.880723, 19.877562], [1.410623, 6.104948, 0.309069], [2.99662, 3.980813, 1.015697], [1.416217, 1.908395, 1.743197], [2.989277, -0.219433, 2.398153], [1.404356, 4.711041, 3.018625], [3.007826, 2.675437, 3.959777], [1.435183, 0.521086, 4.406352], [1.340157, -1.17637, 15.000395], [1.49316, 3.186093, 13.810288], [9.368252, 0.956995, 13.985111], [1.577409, -1.259861, 12.564821], [9.422229, 3.600486, 11.804914], [1.522872, 1.478554, 11.266874], [9.420396, -0.563437, 10.571456], [1.549709, 4.275748, 9.77746], [9.387231, 2.216686, 9.064639], [1.528318, 0.084242, 8.48963], [0.014918, 4.986127, 7.831917], [1.499477, 2.871601, 6.82437], [9.348405, 0.709016, 6.46299], [2.913426, 5.150932, 5.216475], [6.140884, 3.701508, 15.785214], [4.584208, 1.539471, 16.333295], [6.127714, -0.489311, 17.057331], [4.568971, 4.428432, 17.798325], [6.150486, 2.30578, 18.487526], [4.579132, 0.210564, 19.160453], [6.146592, -1.882181, 19.895752], [4.572917, 6.104948, 0.309069], [6.170908, 3.987646, 1.06556], [4.575442, 1.908395, 1.743197], [6.140622, -0.237462, 2.442328], [4.545183, 4.711041, 3.018625], [6.159028, 2.663945, 3.960006], [4.543118, 0.521086, 4.406352], [4.486696, -1.17637, 15.000395], [4.616433, 3.186093, 13.810288], [3.057092, 0.893531, 13.515829], [4.733831, -1.259861, 12.564821], [3.110784, 3.619773, 11.784093], [4.676248, 1.478554, 11.266874], [3.117317, -0.576608, 10.550734], [4.684926, 4.275748, 9.77746], [3.09956, 2.201109, 9.064606], [4.69325, 0.084242, 8.48963], [3.15562, 4.976061, 7.704073], [4.614708, 2.871601, 6.82437], [3.054796, 0.538383, 6.470195], [5.474188, 5.158196, 5.352402], [9.290716, 3.701508, 15.785214], [7.734476, 1.545335, 16.343104], [9.275125, -0.489311, 17.057331], [7.715927, 4.424066, 17.808465], [9.294473, 2.30578, 18.487526], [7.72327, 0.213791, 19.175842], [9.290249, -1.882181, 19.895752], [7.71842, 6.092287, 0.380225], [9.275633, 3.987646, 1.06556], [7.722479, 1.925078, 1.777636], [9.291232, -0.237462, 2.442328], [7.701419, 4.70299, 3.401324], [9.309925, 2.663945, 3.960006], [7.7158, 0.482409, 4.388678], [7.640076, -1.163369, 14.9783], [7.781446, 3.209586, 13.812509], [6.199233, 0.956995, 13.985111], [7.88227, -1.261182, 12.548239], [6.252639, 3.600486, 11.804914], [7.82621, 1.479278, 11.294976], [6.267539, -0.563437, 10.571456], [7.843967, 4.27864, 9.780301], [6.26519, 2.216686, 9.064639], [7.837434, 0.110762, 8.511504], [6.296323, 4.986127, 7.831917], [7.783742, 3.057254, 6.329376], [6.214488, 0.709016, 6.46299], [9.805964, 5.158196, 5.352402], [7.759067, -1.279079, 6.127405]]}, "relaxed_by_dft_angstrom": {"symbols": ["Mo", "Mo", "Mo", "Mo", "Mo", "Mo", "Mo", "Mo", "Mo", "Mo", "Mo", "Mo", "Mo", "Mo", "Mo", "Mo", "Mo", "Mo", "Mo", "Mo", "Mo", "Mo", "Mo", "Mo", "Mo", "Mo", "Mo", "Mo", "Mo", "Mo", "Mo", "Mo", "Mo", "Mo", "Mo", "Mo", "Mo", "Mo", "Mo", "Mo", "Mo", "Mo", "Mo", "Mo", "Mo", "Mo", "Mo", "Mo", "Mo", "Mo", "Mo", "Mo", "Mo", "Mo", "Mo", "Mo", "Mo", "Mo", "Mo", "Mo", "Mo", "Mo", "Mo", "Mo", "Mo", "Mo", "Mo", "Mo", "Mo", "Mo", "Mo", "Mo", "Mo", "Mo", "Mo", "Mo", "Mo", "Mo", "Mo", "Mo", "Mo", "Mo", "Mo", "Mo", "Co"], "cell": [[9.4533, 0.0, 0.0], [0.0, 7.046074, 0.0], [0.0, -3.053299, 20.233088]], "positions": [[2.946794, 3.740635, 15.767798], [1.383937, 1.587966, 16.335478], [2.943699, -0.452731, 17.043691], [1.383063, 4.448914, 17.794771], [2.973575, 2.330112, 18.466084], [1.397371, 0.23427, 19.163554], [2.984819, -1.86144, 19.862244], [1.40911, 6.123964, 0.310466], [2.998338, 3.990891, 1.014746], [1.42174, 1.90812, 1.743969], [3.011878, -0.209257, 2.387722], [1.445061, 4.697161, 2.996541], [3.022463, 2.665816, 3.968539], [1.483605, 0.492601, 4.416275], [1.282184, -1.150576, 15.03029], [1.453464, 3.148764, 13.795791], [9.344586, 0.95178, 14.028041], [1.656833, -1.287527, 12.577442], [9.427049, 3.571106, 11.795259], [1.525763, 1.43814, 11.260699], [9.448702, -0.591154, 10.563492], [1.542702, 4.257176, 9.772084], [9.396982, 2.189096, 9.074145], [1.509495, 0.059672, 8.479079], [-0.046069, 4.989688, 7.817204], [1.522288, 2.890582, 6.814375], [9.366904, 0.720672, 6.455303], [3.023215, 5.174138, 5.180211], [6.102803, 3.753581, 15.763391], [4.546954, 1.594832, 16.331793], [6.101782, -0.45803, 17.054144], [4.539295, 4.44876, 17.789495], [6.128434, 2.333938, 18.478835], [4.565509, 0.233034, 19.162721], [6.138219, -1.869342, 19.887367], [4.566611, 6.12393, 0.312199], [6.16419, 3.992583, 1.055444], [4.58016, 1.910369, 1.745515], [6.162688, -0.232815, 2.438483], [4.582618, 4.697741, 3.013459], [6.174473, 2.664822, 3.950764], [4.581276, 0.502394, 4.412154], [4.419965, -1.142778, 15.018141], [4.585209, 3.184285, 13.789035], [3.041421, 0.862225, 13.51456], [4.834218, -1.28892, 12.601805], [3.113772, 3.596423, 11.766645], [4.674144, 1.44032, 11.269893], [3.140548, -0.599863, 10.555239], [4.675677, 4.257862, 9.78345], [3.100784, 2.178547, 9.068092], [4.674948, 0.060211, 8.479105], [3.108624, 4.972024, 7.699555], [4.628843, 2.890054, 6.817968], [3.071019, 0.602348, 6.463175], [5.593097, 5.150255, 5.318103], [9.253002, 3.753212, 15.766291], [7.692834, 1.596915, 16.337136], [9.242303, -0.45476, 17.05822], [7.687643, 4.441402, 17.803128], [9.26889, 2.335822, 18.481015], [7.706008, 0.232256, 19.180558], [9.282954, -1.869872, 19.888566], [7.715056, 6.104357, 0.38], [9.276622, 3.993606, 1.057059], [7.725467, 1.922594, 1.781499], [9.314323, -0.231758, 2.439027], [7.738866, 4.685062, 3.342455], [9.328414, 2.658753, 3.947632], [7.759081, 0.473144, 4.422556], [7.580722, -1.141812, 14.999908], [7.752367, 3.201591, 13.795987], [6.165389, 0.966938, 14.022486], [7.967606, -1.278508, 12.569712], [6.261764, 3.564108, 11.791494], [7.828292, 1.44565, 11.272538], [6.285228, -0.594131, 10.574333], [7.836769, 4.26232, 9.757335], [6.25854, 2.186339, 9.079737], [7.815796, 0.090213, 8.489607], [6.230165, 4.982119, 7.833103], [7.800974, 2.940609, 6.705939], [6.222824, 0.735008, 6.461807], [9.91723, 5.109886, 5.291324], [7.776141, -1.340585, 6.090446]]}}, {"cell": "Σ5(210) tilt boundary with one Co", "site": "in place of one Mo, 0.2 Å from site 4, 12 neighbours at 2.43–3.26 Å and the next at 3.89, +1.4 µB", "energy_from_the_grain_eV": -0.736, "dft_version": "0.2.0", "k_mesh": [4, 5, 2], "energy_eV": -417423.2646821945, "stress_GPa": [[2.771, -0.0134, 0.3086], [-0.0134, 3.5865, 0.3595], [0.3086, 0.3595, 0.975]], "total_site_moment_bohr_magnetons": 1.2, "start_made_by": "relaxation in the learned potential PET-OMat", "start_angstrom": {"symbols": ["Mo", "Mo", "Mo", "Mo", "Mo", "Mo", "Mo", "Mo", "Mo", "Mo", "Mo", "Mo", "Mo", "Mo", "Mo", "Mo", "Mo", "Mo", "Mo", "Mo", "Mo", "Mo", "Mo", "Mo", "Co", "Mo", "Mo", "Mo", "Mo", "Mo", "Mo", "Mo", "Mo", "Mo", "Mo", "Mo", "Mo", "Mo", "Mo", "Mo", "Mo", "Mo", "Mo", "Mo", "Mo", "Mo", "Mo", "Mo", "Mo", "Mo", "Mo", "Mo", "Mo", "Mo", "Mo", "Mo", "Mo", "Mo", "Mo", "Mo", "Mo", "Mo", "Mo", "Mo", "Mo", "Mo", "Mo", "Mo", "Mo", "Mo", "Mo", "Mo", "Mo", "Mo", "Mo", "Mo", "Mo", "Mo", "Mo", "Mo", "Mo", "Mo", "Mo", "Mo"], "cell": [[9.4533, 0.0, 0.0], [0.0, 7.046074, 0.0], [0.0, -3.053299, 20.233088]], "positions": [[2.989041, 3.574319, 15.816001], [1.432911, 1.420656, 16.317442], [2.974773, -0.623884, 17.08934], [1.413685, 4.285317, 17.833982], [2.995203, 2.156525, 18.502809], [1.420026, 0.063871, 19.205402], [2.991963, -2.040007, 19.921345], [1.41474, 5.926861, 0.389745], [2.992339, 3.832426, 1.097123], [1.419176, 1.733595, 1.800878], [2.986238, -0.387172, 2.46634], [1.388645, 4.51789, 3.262391], [3.004981, 2.482489, 3.949384], [1.411241, 0.306532, 4.505936], [1.335301, -1.216102, 15.015164], [1.478412, 3.296813, 13.783467], [9.360389, 1.044321, 13.536401], [1.579953, -1.083558, 12.571124], [9.414081, 3.804623, 11.759661], [1.51921, 1.681855, 11.203956], [9.420614, -0.382749, 10.534743], [1.533225, 4.474346, 9.709667], [9.402857, 2.468938, 8.969135], [1.526488, 0.282751, 8.492817], [0.005617, 5.243295, 7.852082], [1.471105, 3.029988, 6.337019], [9.358093, 0.737836, 6.499721], [2.964362, 5.192519, 5.250408], [6.142553, 3.574319, 15.816001], [4.584473, 1.421385, 16.313756], [6.128059, -0.623884, 17.08934], [4.565924, 4.286771, 17.828627], [6.149749, 2.156525, 18.502809], [4.573267, 0.065949, 19.196425], [6.144871, -2.040007, 19.921345], [4.568417, 5.931443, 0.374996], [6.154194, 3.832426, 1.097123], [4.572476, 1.735155, 1.783738], [6.14561, -0.387172, 2.46634], [4.551416, 4.522673, 3.191361], [6.163965, 2.482489, 3.949384], [4.565797, 0.347094, 4.486992], [4.490073, -1.218753, 15.01642], [4.631443, 3.290788, 13.785367], [3.057237, 1.045253, 13.567263], [4.732267, -1.084194, 12.57108], [3.114931, 3.803756, 11.776794], [4.676207, 1.674275, 11.215242], [3.116288, -0.383677, 10.539194], [4.693964, 4.475975, 9.705114], [3.100726, 2.431043, 9.024382], [4.687431, 0.259034, 8.482062], [3.081137, 5.181295, 7.704523], [4.633739, 3.062083, 6.768552], [3.051337, 0.792191, 6.490203], [6.015784, 5.192519, 5.250408], [9.292447, 3.572108, 15.818032], [7.736035, 1.420656, 16.317442], [9.278066, -0.626747, 17.095314], [7.718163, 4.285317, 17.833982], [9.299126, 2.153412, 18.506128], [7.726508, 0.063871, 19.205402], [9.295067, -2.047254, 19.930922], [7.722094, 5.926861, 0.389745], [9.299917, 3.829519, 1.11414], [7.725775, 1.733595, 1.800878], [9.292574, -0.405034, 2.507719], [7.714187, 4.51789, 3.262391], [9.311123, 2.486556, 3.97332], [7.720353, 0.306532, 4.505936], [7.644845, -1.216102, 15.015164], [7.784474, 3.296813, 13.783467], [6.21024, 1.045253, 13.567263], [7.884581, -1.083558, 12.571124], [6.259931, 3.803756, 11.776794], [7.833204, 1.681855, 11.203956], [6.27164, -0.383677, 10.539194], [7.854703, 4.474346, 9.709667], [6.251688, 2.431043, 9.024382], [7.848374, 0.282751, 8.492817], [6.383397, 5.181295, 7.704523], [7.796373, 3.029988, 6.337019], [6.211549, 0.792191, 6.490203], [9.216723, 5.170153, 5.492524]]}, "relaxed_by_dft_angstrom": {"symbols": ["Mo", "Mo", "Mo", "Mo", "Mo", "Mo", "Mo", "Mo", "Mo", "Mo", "Mo", "Mo", "Mo", "Mo", "Mo", "Mo", "Mo", "Mo", "Mo", "Mo", "Mo", "Mo", "Mo", "Mo", "Co", "Mo", "Mo", "Mo", "Mo", "Mo", "Mo", "Mo", "Mo", "Mo", "Mo", "Mo", "Mo", "Mo", "Mo", "Mo", "Mo", "Mo", "Mo", "Mo", "Mo", "Mo", "Mo", "Mo", "Mo", "Mo", "Mo", "Mo", "Mo", "Mo", "Mo", "Mo", "Mo", "Mo", "Mo", "Mo", "Mo", "Mo", "Mo", "Mo", "Mo", "Mo", "Mo", "Mo", "Mo", "Mo", "Mo", "Mo", "Mo", "Mo", "Mo", "Mo", "Mo", "Mo", "Mo", "Mo", "Mo", "Mo", "Mo", "Mo"], "cell": [[9.4533, 0.0, 0.0], [0.0, 7.046074, 0.0], [0.0, -3.053299, 20.233088]], "positions": [[2.956902, 3.556718, 15.82207], [1.401267, 1.400617, 16.318363], [2.907508, -0.638822, 17.086807], [1.364935, 4.273349, 17.836666], [2.951633, 2.141822, 18.504791], [1.379387, 0.050623, 19.202354], [2.948935, -2.05179, 19.917949], [1.373929, 5.916777, 0.388052], [2.951978, 3.820394, 1.098193], [1.376682, 1.718502, 1.795127], [2.955409, -0.391958, 2.468094], [1.359611, 4.507698, 3.247421], [2.967301, 2.456702, 3.94012], [1.393903, 0.295939, 4.515043], [1.198593, -1.239211, 14.99971], [1.516774, 3.26791, 13.785391], [9.396829, 1.031264, 13.515805], [1.687342, -1.079807, 12.558459], [9.483659, 3.825647, 11.773085], [1.594034, 1.68697, 11.190146], [9.503947, -0.376941, 10.518065], [1.618454, 4.47583, 9.691818], [9.476169, 2.476148, 8.996866], [1.573161, 0.253446, 8.462256], [0.014264, 5.245452, 7.84394], [1.468583, 3.107502, 6.272238], [9.384705, 0.859371, 6.505488], [2.902186, 5.194556, 5.239419], [6.111499, 3.563371, 15.821936], [4.550249, 1.403456, 16.308627], [6.060857, -0.636824, 17.086248], [4.51639, 4.273379, 17.832641], [6.106099, 2.143149, 18.504968], [4.533346, 0.053206, 19.193945], [6.097813, -2.054088, 19.921892], [4.528197, 5.916189, 0.383286], [6.108759, 3.818486, 1.099007], [4.533853, 1.723316, 1.788076], [6.110372, -0.399028, 2.480809], [4.525596, 4.507402, 3.216044], [6.12658, 2.454039, 3.950178], [4.541431, 0.319601, 4.506712], [4.354564, -1.236725, 15.008781], [4.664004, 3.266972, 13.795552], [3.091838, 1.038939, 13.565808], [4.849039, -1.07767, 12.579901], [3.182648, 3.827102, 11.785877], [4.748585, 1.686013, 11.228558], [3.195211, -0.363259, 10.542431], [4.775987, 4.490299, 9.732313], [3.165407, 2.457143, 9.02071], [4.750393, 0.290942, 8.494784], [3.276179, 5.225303, 7.718679], [4.656731, 3.101177, 6.770948], [3.05966, 0.882733, 6.505213], [5.992095, 5.190964, 5.268181], [9.264089, 3.554088, 15.825858], [7.701147, 1.403428, 16.319128], [9.213565, -0.63817, 17.09344], [7.66849, 4.273705, 17.837517], [9.254158, 2.140623, 18.510333], [7.683207, 0.051643, 19.205606], [9.24922, -2.056844, 19.923385], [7.678274, 5.915166, 0.394201], [9.256103, 3.817515, 1.111527], [7.683197, 1.717682, 1.800818], [9.256593, -0.405025, 2.498519], [7.688203, 4.502222, 3.265731], [9.278849, 2.46453, 3.956576], [7.707084, 0.281935, 4.520653], [7.522651, -1.234685, 15.003836], [7.821626, 3.276009, 13.795451], [6.243891, 1.043115, 13.587858], [7.992789, -1.082872, 12.559923], [6.333162, 3.822332, 11.791372], [7.909251, 1.692356, 11.212802], [6.350159, -0.360476, 10.549152], [7.934228, 4.480281, 9.720751], [6.319797, 2.448528, 9.032148], [7.904195, 0.291343, 8.492491], [6.437325, 5.214399, 7.72605], [7.775102, 3.075265, 6.288639], [6.219754, 0.83286, 6.498808], [9.213589, 5.203191, 5.429356]]}}], "run_times": ["r²SCAN equation of state in the DFT code (1 atoms): 13 s on 16 vCPUs (Intel Xeon).", "vibrations with the learned potential PET-OMat (128 atoms): 84 s on 16 vCPUs (AMD EPYC).", "search for sites, and vibrations, with the learned potential PET-OMat, 4 runs (84 to 128 atoms): 86 to 202 s each on 16 vCPUs (AMD EPYC).", "r²SCAN relaxation, 3 runs (84 to 128 atoms): 46 to 412 s each on 16 vCPUs (AMD EPYC, Intel Xeon).", "r²SCAN relaxation, 10 runs (84 to 128 atoms): 144 to 5,126 s each on 60 vCPUs (AMD EPYC, Intel Xeon).", "search for the boundary's structure with the learned potential PET-OMat, 3 runs (84 to 108 atoms): 34 to 50 s each on 16 vCPUs (AMD EPYC)."]}